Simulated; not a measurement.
{"material": "Ni₄B₃ on Ge(110)", "family": "metallic compounds on silicon and germanium", "design": {"semiconductor": "Ge", "face": "(110)", "contact": "Ni4B3"}, "name": "Ni₄B₃ on Ge(110)", "semiconductor": "Ge", "semiconductor_face": "(110)", "contact": "Ni4B3", "contact_structure": "relaxed from COD 1510942", "contact_space_group": "C2/c", "spin": "none, so any magnetic order is left out", "terminating_element": null, "segregated_element": null, "method": "Periodic cells of alternating semiconductor and contact, each with two interfaces and its own orientation of the contact, which takes the strain. The learned potential PET-MAD chose each cell's endings and arrangement. Our DFT code then relaxed all but the semiconductor's middle in r²SCAN (PAW, 480 eV). A barrier joins r²SCAN's Fermi level to the bulk's HSE06 band edges through the electrostatic potential in that middle, with spin–orbit coupling in the valence edge. It and the interface energy are means of the cell's two interfaces. The interface energy is against the bulk semiconductor and the strained contact, whose strain energy is the learned potential's, at the chemical potentials given, which are in the middle of any range that is left free, and against the pure element for any added atoms. That with no reservoir has each cell at the potentials that favour it least, of those that the two crystals allow. A relaxation has settled once its forces are under 0.12 eV/Å and the next step promises under 0.03 eV, or once they are under 0.35 eV/Å and two steps have gained under 0.03 eV.", "check_against_measurements": {"summary": "This method failed its comparison with measurements on such contacts. Against published barriers of 12 compound contacts on Si and Ge, half of them sputtered nitrides and most with one reading, it was 0.30 eV off (root mean square). The difference between two contacts was 0.36 eV off, which is worse than the 0.26 eV of predicting none, and had the right sign in only 7 of 18 pairs that differ by 0.2 eV or more. Three of the nitrides, including the worst miss, had an amorphous layer at the interface, which the calculation lacks, but it fails without them too. SiGe and interface energies are unchecked. So these values are this method's, and aren't known to be a real contact's.", "properties": {}}, "known_limit": "In the comparison with measurements, six of the seven contacts on Ge whose electron barriers were calculated under 0.35 eV measure 0.49 to 0.60 eV. So a low calculated electron barrier on Ge, or a high one for holes, is probably not a real contact's.", "notes": ["every interface is clean and at 0 K; the search lets the outer 3 to 4 Å of each crystal mix, which for a reactive metal can take up most or all of the contact, as that may be only 11 Å thick", "the search is short and can miss the lowest arrangement, and the barriers have no image lowering or band bending", "the k-mesh is shifted to leave out the zone's centre, so states at a band's very edge aren't sampled; a negative barrier means that the Fermi level lies in the band, and its size is rough", "VASP supplied the band edges' small steps from the k-mesh to the true extrema, and the spin–orbit shift"], "caution": "Some of these results are doubtful; see the notes after them.", "electron_barrier_eV": 0.54, "hole_barrier_eV": 0.11, "hse06_band_gap_eV": 0.65, "interface_energy_J_per_m2": 0.95, "interface_energy_with_no_reservoir_J_per_m2": 1.23, "values_are": "means over the cells", "cells_without_a_result": 0, "barrier_standard_error_eV": 0.07, "barrier_standard_error_is": "from the 0.14 eV by which such a contact's cells usually scatter", "chemical_potentials_against_the_elements_eV": {"Ge": 0.0, "Ni": -0.24, "B": -0.33}, "cells": [{"contact_face": "(001)", "contact_strains_percent": [4.0, -4.5], "area_angstrom2": 91.1, "formula": "B53Ge104Ni84", "electron_barrier_eV": 0.55, "hole_barrier_eV": 0.11, "interface_energy_J_per_m2": 0.74, "k_mesh": [4, 2, 1], "largest_force_eV_per_angstrom": 0.062, "relaxation_settled": true, "thickest_mixed_layer_angstrom": 0.0, "contact_atoms": 137, "contact_atoms_over_3.6_angstrom_from_the_semiconductors": 82, "structure_from_the_learned_potential": {"lattice_angstrom": [[8.027, 0.0, 0.0], [0.0, 11.351, 0.0], [-0.93, 0.406, 38.736]], "species": ["B", "B", "B", "B", "B", "B", "Ni", "Ni", "Ni", "Ni", "Ni", "Ni", "Ni", "Ni", "Ni", "Ni", "Ni", "Ni", "B", "B", "B", "B", "B", "B", "Ni", "Ni", "Ni", "B", "Ni", "Ni", "B", "Ni", "Ni", "B", "Ni", "Ni", "Ni", "Ni", "Ni", "Ge", "Ge", "Ge", "Ge", "Ge", "Ge", "Ge", "Ge", "Ge", "Ge", "Ge", "Ge", "Ge", "Ge", "Ge", "Ge", "Ge", "Ge", "Ge", "Ge", "Ge", "Ge", "Ge", "Ge", "Ge", "Ge", "Ge", "Ge", "Ge", "Ge", "Ge", "Ge", "Ge", "Ge", "Ge", "Ge", "Ge", "Ge", "Ge", "Ge", "Ge", "Ge", "Ge", "Ge", "Ge", "Ge", "Ge", "Ge", "Ge", "Ge", "Ge", "Ge", "Ge", "Ge", "Ge", "Ge", "Ge", "Ge", "Ge", "Ge", "Ge", "Ge", "Ge", "Ge", "Ge", "Ge", "Ge", "Ge", "Ge", "Ge", "Ge", "Ge", "Ge", "Ge", "Ge", "Ge", "Ge", "Ge", "Ge", "Ge", "Ge", "Ge", "Ge", "Ge", "Ge", "Ge", "Ge", "Ge", "Ge", "Ge", "Ge", "Ge", "Ge", "Ge", "Ge", "Ge", "Ge", "Ge", "Ge", "Ge", "Ge", "Ge", "Ge", "Ge", "Ni", "Ni", "Ni", "Ni", "Ni", "Ni", "Ni", "B", "Ni", "Ni", "Ni", "Ni", "Ni", "B", "B", "B", "B", "B", "B", "B", "Ni", "Ni", "Ni", "Ni", "Ni", "Ni", "Ni", "Ni", "Ni", "Ni", "Ni", "Ni", "B", "B", "B", "B", "B", "B", "Ni", "Ni", "Ni", "Ni", "Ni", "Ni", "B", "B", "B", "B", "B", "B", "Ni", "Ni", "Ni", "Ni", "Ni", "Ni", "B", "B", "B", "B", "B", "B", "Ni", "Ni", "Ni", "Ni", "Ni", "Ni", "Ni", "Ni", "Ni", "Ni", "Ni", "Ni", "B", "B", "B", "B", "B", "B", "Ni", "Ni", "Ni", "Ni", "Ni", "Ni", "B", "B", "B", "B", "B", "B", "Ni", "Ni", "Ni", "Ni", "Ni", "Ni"], "cartesian_positions_angstrom": [[0.666, 0.429, -16.062], [4.673, 0.423, -16.054], [6.012, 4.203, -15.999], [3.352, 8.025, -15.996], [2.007, 4.194, -15.988], [7.344, 7.992, -15.943], [1.253, 7.545, -15.866], [7.951, 3.743, -15.826], [3.948, 3.747, -15.766], [6.608, 11.303, -15.764], [2.593, 11.321, -15.753], [5.288, 7.532, -15.745], [0.472, 9.8, -15.487], [3.13, 6.022, -15.477], [4.478, 9.797, -15.48], [5.802, 2.199, -15.474], [1.794, 2.238, -15.407], [7.145, 6.001, -15.385], [1.042, 5.476, -15.222], [5.089, 5.503, -15.198], [7.773, 1.75, -15.214], [3.756, 1.745, -15.188], [2.393, 9.281, -15.157], [6.416, 9.285, -15.127], [4.757, 0.484, -13.91], [5.94, 4.161, -13.91], [0.737, 0.499, -13.913], [6.761, 0.988, -13.905], [7.462, 8.074, -13.871], [3.447, 8.052, -13.88], [2.738, 0.976, -13.862], [2.089, 4.31, -13.854], [1.318, 6.537, -13.612], [3.221, 6.101, -13.461], [2.547, 10.33, -13.462], [5.204, 6.377, -13.455], [6.567, 10.346, -13.451], [7.846, 2.745, -13.446], [3.825, 2.65, -13.375], [7.791, 5.069, -12.755], [1.762, 2.31, -12.353], [5.849, 2.22, -12.337], [5.788, 8.238, -12.264], [4.116, 4.634, -12.229], [1.782, 8.267, -12.202], [4.421, 10.244, -12.195], [0.414, 10.263, -12.191], [7.977, 5.652, -10.218], [1.974, 7.084, -10.045], [6.029, 7.151, -10.037], [2.036, 1.413, -10.036], [6.054, 1.382, -10.011], [4.024, 5.699, -10.003], [4.051, 11.332, -9.992], [0.056, 11.332, -9.983], [8.02, 4.308, -8.108], [1.992, 2.859, -8.043], [6.038, 2.858, -8.04], [2.007, 8.489, -8.033], [6.026, 8.519, -8.014], [4.012, 4.251, -8.03], [4.012, 9.909, -8.009], [8.04, 9.91, -8.002], [6.02, 7.095, -6.02], [6.02, 1.419, -6.02], [2.007, 7.095, -6.02], [2.007, 1.419, -6.02], [0.0, 0.0, -6.02], [0.0, 5.676, -6.02], [4.013, 0.0, -6.02], [4.013, 5.676, -6.02], [0.0, 9.932, -4.013], [0.0, 4.257, -4.013], [4.013, 9.932, -4.013], [4.013, 4.257, -4.013], [2.007, 2.838, -4.013], [2.007, 8.514, -4.013], [6.02, 2.838, -4.013], [6.02, 8.514, -4.013], [2.007, 1.419, -2.007], [2.007, 7.095, -2.007], [6.02, 1.419, -2.007], [6.02, 7.095, -2.007], [4.013, 5.676, -2.007], [4.013, 0.0, -2.007], [0.0, 5.676, -2.007], [0.0, 0.0, -2.007], [4.013, 4.257, 0.0], [4.013, 9.932, 0.0], [0.0, 4.257, 0.0], [0.0, 9.932, 0.0], [6.02, 8.514, 0.0], [6.02, 2.838, 0.0], [2.007, 8.514, 0.0], [2.007, 2.838, 0.0], [6.02, 7.095, 2.007], [6.02, 1.419, 2.007], [2.007, 7.095, 2.007], [2.007, 1.419, 2.007], [0.0, 0.0, 2.007], [0.0, 5.676, 2.007], [4.013, 0.0, 2.007], [4.013, 5.676, 2.007], [0.0, 9.932, 4.013], [0.0, 4.257, 4.013], [4.013, 9.932, 4.013], [4.013, 4.257, 4.013], [2.007, 2.838, 4.013], [2.007, 8.514, 4.013], [6.02, 2.838, 4.013], [6.02, 8.514, 4.013], [2.007, 1.419, 6.02], [2.007, 7.095, 6.02], [6.02, 1.419, 6.02], [6.02, 7.095, 6.02], [4.013, 5.676, 6.02], [4.013, 0.0, 6.02], [0.0, 5.676, 6.02], [0.0, 0.0, 6.02], [4.018, 4.253, 7.986], [1.993, 2.872, 7.99], [6.026, 2.859, 7.992], [8.021, 9.896, 8.03], [-0.001, 4.279, 8.03], [4.006, 9.904, 8.059], [2.004, 8.481, 8.092], [6.025, 8.472, 8.104], [4.041, 5.789, 9.885], [5.956, 1.384, 9.918], [1.95, 1.419, 9.935], [7.99, 11.358, 10.0], [3.956, 11.34, 10.078], [0.049, 5.658, 10.056], [2.024, 7.153, 10.205], [6.099, 7.129, 10.224], [3.964, 4.462, 11.911], [5.626, 2.541, 12.061], [1.609, 2.454, 12.159], [0.186, 4.482, 12.232], [0.239, 10.523, 12.329], [4.091, 10.785, 12.545], [2.267, 7.587, 12.801], [6.228, 7.647, 12.791], [6.184, 10.095, 13.365], [3.552, 2.592, 13.362], [7.475, 2.515, 13.408], [0.357, 6.381, 13.45], [2.164, 9.984, 13.441], [4.406, 6.276, 13.466], [2.38, 4.8, 13.825], [7.259, 0.474, 13.826], [4.137, 8.636, 13.857], [1.22, 0.898, 13.854], [5.302, 1.004, 13.854], [6.463, 4.797, 13.907], [0.048, 8.655, 13.913], [4.48, 4.365, 14.004], [7.513, 3.543, 15.119], [2.214, 11.051, 15.121], [4.887, 7.292, 15.142], [0.862, 7.278, 15.139], [3.402, 3.498, 15.137], [6.196, 11.062, 15.137], [5.415, 3.039, 15.351], [1.397, 2.999, 15.402], [4.139, 10.596, 15.427], [0.148, 10.621, 15.437], [2.811, 6.818, 15.457], [6.834, 6.841, 15.486], [3.295, 1.492, 15.661], [7.323, 1.52, 15.696], [0.632, 5.276, 15.722], [6.015, 9.079, 15.749], [2.001, 9.065, 15.779], [4.679, 5.312, 15.802], [3.956, 8.613, 15.956], [7.967, 8.614, 15.974], [2.536, 4.819, 15.975], [1.269, 1.041, 15.959], [6.616, 4.834, 15.99], [5.228, 1.036, 15.956], [7.585, 3.531, 17.18], [0.926, 7.31, 17.188], [2.258, 11.118, 17.177], [3.554, 3.537, 17.174], [4.944, 7.336, 17.2], [6.264, 11.128, 17.175], [5.591, 4.24, 17.463], [6.952, 8.008, 17.45], [0.25, 0.451, 17.44], [1.561, 4.246, 17.461], [2.937, 8.009, 17.437], [4.251, 0.451, 17.432], [5.557, 2.117, 17.693], [6.921, 5.881, 17.76], [0.227, 9.666, 17.733], [1.552, 2.104, 17.724], [2.918, 5.88, 17.748], [4.247, 9.668, 17.738], [0.688, 3.487, 18.91], [2.046, 7.272, 18.912], [3.37, 11.053, 18.897], [4.694, 3.491, 18.897], [6.055, 7.276, 18.931], [7.377, 11.05, 18.894], [7.577, 1.688, 19.157], [0.91, 5.476, 19.188], [2.248, 9.258, 19.187], [3.572, 1.693, 19.17], [4.923, 5.478, 19.206], [6.263, 9.262, 19.209], [6.772, 3.958, 19.512], [0.084, 7.742, 19.51], [1.408, 0.172, 19.487], [2.753, 3.958, 19.516], [4.105, 7.747, 19.525], [5.422, 0.178, 19.484], [5.628, 2.169, 19.763], [6.976, 5.951, 19.807], [0.294, 9.731, 19.788], [1.619, 2.163, 19.779], [2.964, 5.951, 19.8], [4.308, 9.734, 19.794], [0.759, 3.539, 20.977], [2.102, 7.35, 20.971], [3.429, 11.124, 20.944], [4.77, 3.552, 20.961], [6.123, 7.339, 21.003], [7.43, 11.114, 20.94], [0.74, 1.401, 21.216], [2.084, 5.192, 21.259], [3.426, 8.997, 21.266], [4.747, 1.418, 21.219], [6.086, 5.199, 21.256], [7.42, 9.006, 21.264], [6.756, 2.1, 21.482], [8.114, 5.881, 21.5], [1.422, 9.71, 21.511], [2.742, 2.114, 21.505], [4.092, 5.902, 21.516], [5.426, 9.681, 21.539]]}, "structure_relaxed_in_r2scan": {"lattice_angstrom": [[8.027, 0.0, 0.0], [0.0, 11.351, 0.0], [-0.962, 0.404, 38.714]], "species": ["B", "B", "B", "B", "B", "B", "Ni", "Ni", "Ni", "Ni", "Ni", "Ni", "Ni", "Ni", "Ni", "Ni", "Ni", "Ni", "B", "B", "B", "B", "B", "B", "Ni", "Ni", "Ni", "B", "Ni", "Ni", "B", "Ni", "Ni", "B", "Ni", "Ni", "Ni", "Ni", "Ni", "Ge", "Ge", "Ge", "Ge", "Ge", "Ge", "Ge", "Ge", "Ge", "Ge", "Ge", "Ge", "Ge", "Ge", "Ge", "Ge", "Ge", "Ge", "Ge", "Ge", "Ge", "Ge", "Ge", "Ge", "Ge", "Ge", "Ge", "Ge", "Ge", "Ge", "Ge", "Ge", "Ge", "Ge", "Ge", "Ge", "Ge", "Ge", "Ge", "Ge", "Ge", "Ge", "Ge", "Ge", "Ge", "Ge", "Ge", "Ge", "Ge", "Ge", "Ge", "Ge", "Ge", "Ge", "Ge", "Ge", "Ge", "Ge", "Ge", "Ge", "Ge", "Ge", "Ge", "Ge", "Ge", "Ge", "Ge", "Ge", "Ge", "Ge", "Ge", "Ge", "Ge", "Ge", "Ge", "Ge", "Ge", "Ge", "Ge", "Ge", "Ge", "Ge", "Ge", "Ge", "Ge", "Ge", "Ge", "Ge", "Ge", "Ge", "Ge", "Ge", "Ge", "Ge", "Ge", "Ge", "Ge", "Ge", "Ge", "Ge", "Ge", "Ge", "Ge", "Ge", "Ni", "Ni", "Ni", "Ni", "Ni", "Ni", "Ni", "B", "Ni", "Ni", "Ni", "Ni", "Ni", "B", "B", "B", "B", "B", "B", "B", "Ni", "Ni", "Ni", "Ni", "Ni", "Ni", "Ni", "Ni", "Ni", "Ni", "Ni", "Ni", "B", "B", "B", "B", "B", "B", "Ni", "Ni", "Ni", "Ni", "Ni", "Ni", "B", "B", "B", "B", "B", "B", "Ni", "Ni", "Ni", "Ni", "Ni", "Ni", "B", "B", "B", "B", "B", "B", "Ni", "Ni", "Ni", "Ni", "Ni", "Ni", "Ni", "Ni", "Ni", "Ni", "Ni", "Ni", "B", "B", "B", "B", "B", "B", "Ni", "Ni", "Ni", "Ni", "Ni", "Ni", "B", "B", "B", "B", "B", "B", "Ni", "Ni", "Ni", "Ni", "Ni", "Ni"], "cartesian_positions_angstrom": [[0.683, 0.432, -16.041], [4.692, 0.431, -16.035], [6.02, 4.21, -15.968], [3.372, 8.013, -15.987], [2.012, 4.194, -15.967], [7.36, 7.991, -15.924], [1.274, 7.565, -15.849], [7.958, 3.752, -15.813], [3.954, 3.759, -15.738], [6.635, 11.322, -15.758], [2.62, 11.337, -15.764], [5.306, 7.548, -15.719], [0.494, 9.802, -15.477], [3.118, 6.014, -15.465], [4.498, 9.802, -15.479], [5.805, 2.199, -15.46], [1.786, 2.225, -15.412], [7.144, 5.995, -15.379], [1.042, 5.48, -15.19], [5.083, 5.507, -15.161], [7.778, 1.754, -15.199], [3.762, 1.753, -15.18], [2.42, 9.301, -15.154], [6.438, 9.306, -15.113], [4.746, 0.502, -13.871], [5.932, 4.163, -13.874], [0.728, 0.51, -13.871], [6.753, 1.006, -13.905], [7.452, 8.092, -13.858], [3.434, 8.059, -13.887], [2.727, 0.986, -13.878], [2.086, 4.31, -13.826], [1.309, 6.55, -13.598], [3.21, 6.109, -13.434], [2.525, 10.344, -13.468], [5.202, 6.406, -13.444], [6.544, 10.369, -13.444], [7.843, 2.743, -13.43], [3.811, 2.659, -13.366], [7.842, 5.03, -12.719], [1.754, 2.282, -12.337], [5.825, 2.202, -12.327], [5.794, 8.272, -12.213], [4.124, 4.642, -12.232], [1.788, 8.282, -12.169], [4.389, 10.212, -12.176], [0.388, 10.224, -12.175], [8.007, 5.657, -10.212], [2.007, 7.089, -10.037], [6.047, 7.136, -10.028], [2.01, 1.41, -10.024], [6.031, 1.384, -10.002], [4.044, 5.681, -10.008], [4.021, 11.33, -9.995], [0.024, 11.324, -9.984], [8.021, 4.304, -8.104], [1.992, 2.864, -8.037], [6.038, 2.859, -8.032], [2.001, 8.489, -8.023], [6.016, 8.518, -8.012], [4.016, 4.249, -8.024], [4.001, 9.909, -8.007], [8.029, 9.905, -8.0], [6.02, 7.095, -6.02], [6.02, 1.419, -6.02], [2.007, 7.095, -6.02], [2.007, 1.419, -6.02], [0.0, 0.0, -6.02], [0.0, 5.676, -6.02], [4.013, 0.0, -6.02], [4.013, 5.676, -6.02], [0.0, 9.932, -4.013], [0.0, 4.257, -4.013], [4.013, 9.932, -4.013], [4.013, 4.257, -4.013], [2.007, 2.838, -4.013], [2.007, 8.514, -4.013], [6.02, 2.838, -4.013], [6.02, 8.514, -4.013], [2.007, 1.419, -2.007], [2.007, 7.095, -2.007], [6.02, 1.419, -2.007], [6.02, 7.095, -2.007], [4.013, 5.676, -2.007], [4.013, 0.0, -2.007], [0.0, 5.676, -2.007], [0.0, 0.0, -2.007], [4.013, 4.257, 0.0], [4.013, 9.932, 0.0], [0.0, 4.257, 0.0], [0.0, 9.932, 0.0], [6.02, 8.514, 0.0], [6.02, 2.838, 0.0], [2.007, 8.514, 0.0], [2.007, 2.838, 0.0], [6.02, 7.095, 2.007], [6.02, 1.419, 2.007], [2.007, 7.095, 2.007], [2.007, 1.419, 2.007], [0.0, 0.0, 2.007], [0.0, 5.676, 2.007], [4.013, 0.0, 2.007], [4.013, 5.676, 2.007], [0.0, 9.932, 4.013], [0.0, 4.257, 4.013], [4.013, 9.932, 4.013], [4.013, 4.257, 4.013], [2.007, 2.838, 4.013], [2.007, 8.514, 4.013], [6.02, 2.838, 4.013], [6.02, 8.514, 4.013], [2.007, 1.419, 6.02], [2.007, 7.095, 6.02], [6.02, 1.419, 6.02], [6.02, 7.095, 6.02], [4.013, 5.676, 6.02], [4.013, 0.0, 6.02], [0.0, 5.676, 6.02], [0.0, 0.0, 6.02], [4.026, 4.253, 7.989], [2.009, 2.869, 7.988], [6.039, 2.864, 7.986], [8.023, 9.898, 8.023], [0.014, 4.271, 8.012], [4.015, 9.911, 8.058], [2.007, 8.493, 8.09], [6.023, 8.477, 8.103], [4.012, 5.79, 9.88], [5.996, 1.408, 9.929], [1.985, 1.435, 9.952], [8.021, 11.357, 9.998], [3.986, 11.354, 10.074], [0.029, 5.652, 10.023], [2.001, 7.154, 10.196], [6.088, 7.119, 10.213], [4.007, 4.452, 11.911], [5.62, 2.55, 12.072], [1.614, 2.5, 12.15], [0.21, 4.482, 12.188], [0.236, 10.507, 12.316], [4.098, 10.761, 12.522], [2.223, 7.619, 12.766], [6.197, 7.661, 12.755], [6.179, 10.088, 13.383], [3.542, 2.567, 13.392], [7.484, 2.5, 13.41], [0.358, 6.368, 13.447], [2.152, 9.997, 13.451], [4.402, 6.271, 13.459], [2.392, 4.786, 13.819], [7.27, 0.457, 13.841], [4.11, 8.626, 13.865], [1.216, 0.899, 13.838], [5.308, 1.003, 13.852], [6.456, 4.765, 13.858], [0.023, 8.649, 13.912], [4.467, 4.362, 14.025], [7.507, 3.53, 15.103], [2.224, 11.056, 15.115], [4.9, 7.283, 15.131], [0.881, 7.264, 15.12], [3.395, 3.481, 15.148], [6.201, 11.052, 15.139], [5.408, 3.044, 15.369], [1.398, 3.001, 15.405], [4.16, 10.606, 15.418], [0.167, 10.628, 15.445], [2.831, 6.823, 15.455], [6.843, 6.83, 15.464], [3.294, 1.48, 15.688], [7.316, 1.508, 15.7], [0.63, 5.262, 15.734], [6.018, 9.054, 15.736], [2.005, 9.049, 15.752], [4.679, 5.31, 15.815], [3.954, 8.612, 15.95], [7.972, 8.606, 15.961], [2.541, 4.824, 15.966], [1.269, 1.037, 15.953], [6.617, 4.831, 15.965], [5.244, 1.031, 15.944], [7.592, 3.514, 17.168], [0.946, 7.299, 17.171], [2.27, 11.093, 17.168], [3.557, 3.523, 17.179], [4.958, 7.33, 17.195], [6.272, 11.101, 17.172], [5.606, 4.213, 17.456], [6.965, 7.993, 17.443], [0.266, 0.428, 17.443], [1.568, 4.231, 17.452], [2.948, 7.997, 17.436], [4.265, 0.432, 17.428], [5.555, 2.098, 17.698], [6.921, 5.876, 17.743], [0.232, 9.653, 17.732], [1.554, 2.091, 17.718], [2.923, 5.874, 17.747], [4.258, 9.664, 17.732], [0.677, 3.487, 18.904], [2.032, 7.27, 18.913], [3.358, 11.053, 18.896], [4.684, 3.496, 18.898], [6.042, 7.273, 18.931], [7.37, 11.048, 18.896], [7.588, 1.689, 19.162], [0.914, 5.48, 19.199], [2.258, 9.261, 19.189], [3.58, 1.697, 19.176], [4.932, 5.489, 19.232], [6.268, 9.264, 19.224], [6.752, 3.955, 19.482], [0.062, 7.737, 19.475], [1.4, 0.173, 19.478], [2.737, 3.96, 19.503], [4.085, 7.746, 19.506], [5.415, 0.181, 19.473], [5.637, 2.175, 19.751], [6.982, 5.951, 19.791], [0.301, 9.729, 19.778], [1.626, 2.168, 19.765], [2.966, 5.953, 19.791], [4.312, 9.739, 19.787], [0.743, 3.551, 20.965], [2.082, 7.357, 20.96], [3.433, 11.145, 20.937], [4.762, 3.56, 20.958], [6.103, 7.344, 20.993], [7.43, 11.125, 20.936], [0.715, 1.425, 21.2], [2.051, 5.212, 21.248], [3.408, 9.018, 21.259], [4.724, 1.447, 21.206], [6.051, 5.226, 21.249], [7.403, 9.026, 21.264], [6.737, 2.116, 21.472], [8.081, 5.895, 21.507], [1.414, 9.722, 21.504], [2.723, 2.131, 21.489], [4.053, 5.912, 21.532], [5.414, 9.692, 21.538]]}}, {"contact_face": "(110)", "contact_strains_percent": [1.0, -1.7], "area_angstrom2": 91.1, "formula": "B57Ge112Ni86", "electron_barrier_eV": 0.51, "hole_barrier_eV": 0.14, "interface_energy_J_per_m2": 1.15, "rough_electron_barriers_at_the_semiconductors_upper_and_lower_faces_from_the_field_in_its_middle_eV": [0.45, 0.57], "k_mesh": [4, 2, 1], "largest_force_eV_per_angstrom": 0.048, "relaxation_settled": true, "thickest_mixed_layer_angstrom": 1.0, "contact_atoms": 143, "contact_atoms_over_3.6_angstrom_from_the_semiconductors": 93, "structure_from_the_learned_potential": {"lattice_angstrom": [[-8.027, 0.0, 0.0], [-4.013, -11.351, 0.0], [0.245, 4.313, 41.376]], "species": ["Ni", "Ni", "Ni", "B", "B", "B", "Ni", "Ni", "Ni", "Ni", "Ni", "Ni", "Ni", "Ni", "Ni", "B", "B", "B", "B", "B", "B", "B", "B", "B", "B", "B", "B", "Ni", "Ni", "Ni", "Ni", "Ni", "Ni", "Ni", "Ni", "Ni", "B", "Ni", "Ni", "Ni", "Ge", "Ge", "Ge", "Ni", "Ge", "Ge", "Ni", "Ge", "Ge", "Ge", "Ge", "Ge", "Ge", "Ge", "Ge", "Ge", "Ge", "Ge", "Ge", "Ge", "Ge", "Ge", "Ge", "Ge", "Ge", "Ge", "Ge", "Ge", "Ge", "Ge", "Ge", "Ge", "Ge", "Ge", "Ge", "Ge", "Ge", "Ge", "Ge", "Ge", "Ge", "Ge", "Ge", "Ge", "Ge", "Ge", "Ge", "Ge", "Ge", "Ge", "Ge", "Ge", "Ge", "Ge", "Ge", "Ge", "Ge", "Ge", "Ge", "Ge", "Ge", "Ge", "Ge", "Ge", "Ge", "Ge", "Ge", "Ge", "Ge", "Ge", "Ge", "Ge", "Ge", "Ge", "Ge", "Ge", "Ge", "Ge", "Ge", "Ge", "Ge", "Ge", "Ge", "Ge", "Ge", "Ge", "Ge", "Ge", "Ge", "Ge", "Ge", "Ge", "Ge", "Ge", "Ge", "Ge", "Ge", "Ge", "Ge", "Ge", "Ge", "Ge", "Ge", "Ge", "Ge", "Ge", "Ge", "Ge", "Ge", "Ge", "Ge", "Ge", "Ge", "Ge", "Ni", "B", "B", "Ni", "Ni", "Ni", "Ni", "Ni", "Ni", "Ni", "Ni", "B", "B", "B", "Ni", "Ni", "Ni", "Ni", "Ni", "Ni", "B", "B", "B", "Ni", "Ni", "Ni", "Ni", "Ni", "Ni", "Ni", "Ni", "Ni", "B", "B", "B", "B", "B", "B", "B", "B", "B", "B", "B", "B", "Ni", "Ni", "Ni", "Ni", "Ni", "Ni", "Ni", "Ni", "Ni", "B", "B", "B", "Ni", "Ni", "Ni", "Ni", "Ni", "Ni", "B", "B", "B", "Ni", "Ni", "Ni", "Ni", "Ni", "Ni", "Ni", "Ni", "Ni", "B", "B", "B", "B", "B", "B", "B", "B", "B", "B", "B", "B", "Ni", "Ni", "Ni", "Ni", "Ni", "Ni", "Ni", "Ni", "Ni", "B", "B", "B", "Ni", "Ni", "Ni"], "cartesian_positions_angstrom": [[-3.932, -8.748, -16.498], [-2.592, -4.914, -16.459], [-1.262, -1.147, -16.401], [-10.056, -9.416, -16.283], [-8.75, -5.635, -16.19], [-7.416, -1.861, -16.171], [-5.234, -6.025, -16.16], [-3.884, -2.214, -16.126], [-6.558, -9.79, -16.115], [-8.808, -10.961, -15.859], [-7.469, -7.198, -15.859], [-6.19, -3.414, -15.806], [-10.009, -7.288, -15.834], [-11.271, -11.119, -15.813], [-8.689, -3.524, -15.755], [-4.288, -4.162, -15.628], [-5.604, -7.999, -15.615], [-2.922, -0.404, -15.566], [-8.529, -8.951, -15.359], [-7.24, -5.168, -15.3], [-5.885, -1.392, -15.267], [-3.983, -7.501, -14.91], [-2.64, -3.784, -14.716], [-1.32, 0.022, -14.65], [-4.305, -1.036, -14.488], [-5.562, -4.853, -14.486], [-6.898, -8.646, -14.413], [-10.576, -9.17, -14.386], [-3.705, -5.554, -14.283], [-7.982, -1.526, -14.219], [-9.252, -5.349, -14.199], [-2.42, -1.822, -14.086], [-5.009, -9.322, -14.099], [-4.568, -3.082, -13.877], [-5.79, -6.838, -13.855], [-7.226, -10.701, -13.824], [-11.804, -10.847, -13.788], [-8.545, -7.751, -13.701], [-5.844, -0.089, -13.539], [-7.14, -4.258, -13.479], [-2.584, -7.119, -13.068], [-9.232, -3.346, -12.798], [-8.915, -9.587, -12.331], [-6.714, -8.628, -12.286], [-7.567, -6.243, -12.269], [-3.939, -1.258, -12.247], [-11.298, -9.703, -12.115], [-7.434, -1.064, -11.994], [-5.926, -3.026, -11.895], [-4.649, -7.654, -11.756], [-1.996, -4.193, -10.331], [-6.204, -9.785, -10.267], [-4.005, -5.787, -10.092], [-4.164, -11.199, -10.037], [-10.05, -9.94, -9.999], [-8.01, -5.568, -9.954], [-4.021, -0.088, -9.961], [-5.928, -4.284, -9.828], [-2.001, -2.924, -8.129], [-6.019, -8.551, -8.085], [-8.073, -1.398, -8.063], [-10.013, -8.486, -8.021], [-8.001, -7.096, -8.035], [-4.006, -7.104, -8.019], [-6.02, -2.776, -7.951], [-3.97, -1.474, -7.975], [-10.033, -9.932, -6.02], [-6.02, -9.932, -6.02], [-6.02, -4.257, -6.02], [-2.007, -4.257, -6.02], [-8.027, -5.676, -6.02], [-4.013, -5.676, -6.02], [-8.027, -11.351, -6.02], [-4.013, -11.351, -6.02], [-8.027, -7.095, -4.013], [-4.013, -7.095, -4.013], [-4.013, -1.419, -4.013], [-8.027, -1.419, -4.013], [-6.02, -2.838, -4.013], [-2.007, -2.838, -4.013], [-6.02, -8.514, -4.013], [-10.033, -8.514, -4.013], [-6.02, -4.257, -2.007], [-2.007, -4.257, -2.007], [-6.02, -9.932, -2.007], [-10.033, -9.932, -2.007], [-8.027, -11.351, -2.007], [-4.013, -11.351, -2.007], [-4.013, -5.676, -2.007], [-8.027, -5.676, -2.007], [-4.013, -1.419, 0.0], [-8.027, -1.419, 0.0], [-4.013, -7.095, 0.0], [-8.027, -7.095, 0.0], [-6.02, -8.514, 0.0], [-10.033, -8.514, 0.0], [-2.007, -2.838, 0.0], [-6.02, -2.838, 0.0], [-6.02, -9.932, 2.007], [-10.033, -9.932, 2.007], [-2.007, -4.257, 2.007], [-6.02, -4.257, 2.007], [-4.013, -5.676, 2.007], [-8.027, -5.676, 2.007], [-4.013, -11.351, 2.007], [-8.027, -11.351, 2.007], [-4.013, -7.095, 4.013], [-8.027, -7.095, 4.013], [-8.027, -1.419, 4.013], [-4.013, -1.419, 4.013], [-2.007, -2.838, 4.013], [-6.02, -2.838, 4.013], [-10.033, -8.514, 4.013], [-6.02, -8.514, 4.013], [-2.007, -4.257, 6.02], [-6.02, -4.257, 6.02], [-10.033, -9.932, 6.02], [-6.02, -9.932, 6.02], [-4.013, -11.351, 6.02], [-8.027, -11.351, 6.02], [-8.027, -5.676, 6.02], [-4.013, -5.676, 6.02], [-8.018, -1.462, 7.978], [-10.03, -8.485, 8.013], [-6.037, -8.494, 8.015], [-4.008, -1.434, 8.042], [-4.02, -7.077, 8.055], [-8.033, -7.047, 8.065], [-6.005, -2.874, 8.057], [-2.01, -2.869, 8.063], [-8.019, 0.014, 9.906], [-6.028, -9.966, 9.97], [-10.014, -9.947, 9.973], [-4.032, -0.028, 10.064], [-8.039, -5.641, 10.121], [-5.994, -4.259, 10.12], [-3.997, -5.704, 10.121], [-2.047, -4.239, 10.14], [-8.101, -1.456, 11.824], [-5.941, -8.514, 11.927], [-9.959, -8.635, 12.038], [-7.975, -7.182, 12.044], [-6.071, -2.788, 12.1], [-2.126, -2.732, 12.114], [-3.894, -7.143, 12.136], [-4.092, -1.252, 12.229], [-0.128, -0.123, 13.809], [-5.792, -9.714, 14.038], [-10.119, -10.037, 14.142], [-6.563, -4.008, 14.214], [-7.566, -6.22, 14.248], [-3.587, -6.678, 14.592], [-2.172, -2.997, 14.596], [-3.904, -0.18, 14.621], [-1.766, -0.857, 15.56], [-6.412, -7.732, 15.574], [-4.985, -3.908, 15.608], [-8.648, -4.492, 15.668], [-4.6, -8.463, 15.713], [-10.181, -8.268, 15.742], [-3.174, -4.666, 15.757], [-7.307, -0.725, 15.845], [-5.459, -5.93, 15.887], [-4.083, -2.179, 15.966], [-6.925, -9.623, 16.02], [-9.898, -6.19, 16.022], [-8.526, -2.338, 16.063], [-11.278, -9.946, 16.16], [-9.323, -10.646, 16.323], [-6.656, -3.045, 16.344], [-8.067, -6.969, 16.347], [-4.832, -10.482, 17.262], [-2.091, -2.865, 17.264], [-3.498, -6.688, 17.282], [-8.256, -3.587, 17.497], [-9.651, -7.385, 17.514], [-10.931, -11.129, 17.552], [-3.344, -0.214, 17.605], [-6.11, -7.745, 17.612], [-4.753, -3.991, 17.61], [-5.67, -1.384, 17.846], [-7.048, -5.195, 17.84], [-8.402, -8.971, 17.902], [-9.54, -5.282, 17.918], [-10.895, -9.059, 18.006], [-8.163, -1.51, 17.999], [-6.5, -9.719, 18.094], [-3.803, -2.14, 18.082], [-5.172, -5.936, 18.101], [-9.379, -10.784, 18.476], [-6.723, -3.216, 18.474], [-8.101, -6.993, 18.472], [-3.576, -5.458, 18.935], [-4.909, -9.252, 18.957], [-2.216, -1.659, 18.935], [-6.492, -6.543, 19.3], [-7.806, -10.333, 19.312], [-5.133, -2.749, 19.295], [-8.791, -3.372, 19.481], [-10.145, -7.144, 19.492], [-11.468, -10.933, 19.519], [-4.6, -7.271, 19.544], [-5.914, -11.034, 19.563], [-3.243, -3.467, 19.527], [-5.554, -4.717, 19.818], [-6.878, -8.512, 19.839], [-4.212, -0.935, 19.825], [-3.361, -8.836, 19.946], [-0.672, -1.266, 19.926], [-2.019, -5.05, 19.885], [-8.16, -5.758, 20.132], [-9.488, -9.544, 20.165], [-6.804, -1.982, 20.153], [-3.584, -5.543, 21.075], [-4.923, -9.326, 21.118], [-2.247, -1.753, 21.091], [-8.381, -2.467, 21.337], [-9.722, -6.252, 21.329], [-11.056, -10.031, 21.365], [-6.218, -6.601, 21.411], [-7.536, -10.388, 21.431], [-4.853, -2.821, 21.415], [-7.147, -4.054, 21.696], [-8.488, -7.831, 21.724], [-5.813, -0.269, 21.716], [-2.933, -7.935, 21.778], [-0.259, -0.363, 21.776], [-1.594, -4.151, 21.738], [-5.265, -4.782, 21.92], [-6.605, -8.558, 21.945], [-3.93, -0.99, 21.936], [-8.172, -5.856, 22.268], [-9.513, -9.642, 22.306], [-6.841, -2.079, 22.294], [-3.674, -4.31, 22.75], [-5.017, -8.109, 22.811], [-2.334, -0.522, 22.777], [-6.581, -5.415, 23.125], [-7.928, -9.181, 23.148], [-5.254, -1.625, 23.131], [-0.88, -2.211, 23.294], [-2.227, -6.004, 23.276], [-3.565, -9.787, 23.327], [-4.699, -6.127, 23.349], [-6.037, -9.893, 23.383], [-3.353, -2.322, 23.365], [-5.646, -3.593, 23.645], [-6.959, -7.37, 23.673], [-8.336, -11.138, 23.666], [-3.471, -7.701, 23.745], [-0.784, -0.114, 23.742], [-2.117, -3.9, 23.694], [-8.244, -4.6, 23.93], [-9.608, -8.405, 23.984], [-6.929, -0.825, 23.972]]}, "structure_relaxed_in_r2scan": {"lattice_angstrom": [[-8.027, 0.0, 0.0], [-4.013, -11.351, 0.0], [0.24, 4.321, 41.358]], "species": ["Ni", "Ni", "Ni", "B", "B", "B", "Ni", "Ni", "Ni", "Ni", "Ni", "Ni", "Ni", "Ni", "Ni", "B", "B", "B", "B", "B", "B", "B", "B", "B", "B", "B", "B", "Ni", "Ni", "Ni", "Ni", "Ni", "Ni", "Ni", "Ni", "Ni", "B", "Ni", "Ni", "Ni", "Ge", "Ge", "Ge", "Ni", "Ge", "Ge", "Ni", "Ge", "Ge", "Ge", "Ge", "Ge", "Ge", "Ge", "Ge", "Ge", "Ge", "Ge", "Ge", "Ge", "Ge", "Ge", "Ge", "Ge", "Ge", "Ge", "Ge", "Ge", "Ge", "Ge", "Ge", "Ge", "Ge", "Ge", "Ge", "Ge", "Ge", "Ge", "Ge", "Ge", "Ge", "Ge", "Ge", "Ge", "Ge", "Ge", "Ge", "Ge", "Ge", "Ge", "Ge", "Ge", "Ge", "Ge", "Ge", "Ge", "Ge", "Ge", "Ge", "Ge", "Ge", "Ge", "Ge", "Ge", "Ge", "Ge", "Ge", "Ge", "Ge", "Ge", "Ge", "Ge", "Ge", "Ge", "Ge", "Ge", "Ge", "Ge", "Ge", "Ge", "Ge", "Ge", "Ge", "Ge", "Ge", "Ge", "Ge", "Ge", "Ge", "Ge", "Ge", "Ge", "Ge", "Ge", "Ge", "Ge", "Ge", "Ge", "Ge", "Ge", "Ge", "Ge", "Ge", "Ge", "Ge", "Ge", "Ge", "Ge", "Ge", "Ge", "Ge", "Ge", "Ge", "Ge", "Ni", "B", "B", "Ni", "Ni", "Ni", "Ni", "Ni", "Ni", "Ni", "Ni", "B", "B", "B", "Ni", "Ni", "Ni", "Ni", "Ni", "Ni", "B", "B", "B", "Ni", "Ni", "Ni", "Ni", "Ni", "Ni", "Ni", "Ni", "Ni", "B", "B", "B", "B", "B", "B", "B", "B", "B", "B", "B", "B", "Ni", "Ni", "Ni", "Ni", "Ni", "Ni", "Ni", "Ni", "Ni", "B", "B", "B", "Ni", "Ni", "Ni", "Ni", "Ni", "Ni", "B", "B", "B", "Ni", "Ni", "Ni", "Ni", "Ni", "Ni", "Ni", "Ni", "Ni", "B", "B", "B", "B", "B", "B", "B", "B", "B", "B", "B", "B", "Ni", "Ni", "Ni", "Ni", "Ni", "Ni", "Ni", "Ni", "Ni", "B", "B", "B", "Ni", "Ni", "Ni"], "cartesian_positions_angstrom": [[-3.928, -8.746, -16.451], [-2.597, -4.938, -16.405], [-1.258, -1.145, -16.367], [-10.051, -9.425, -16.283], [-8.74, -5.633, -16.171], [-7.401, -1.862, -16.164], [-5.245, -5.998, -16.132], [-3.902, -2.198, -16.103], [-6.572, -9.77, -16.11], [-8.792, -10.958, -15.858], [-7.464, -7.202, -15.863], [-6.184, -3.412, -15.81], [-9.993, -7.305, -15.824], [-11.238, -11.138, -15.8], [-8.672, -3.526, -15.742], [-4.288, -4.15, -15.602], [-5.615, -7.985, -15.61], [-2.91, -0.396, -15.557], [-8.514, -8.948, -15.37], [-7.219, -5.169, -15.304], [-5.859, -1.378, -15.272], [-4.006, -7.454, -14.915], [-2.65, -3.78, -14.656], [-1.323, 0.012, -14.562], [-4.293, -1.03, -14.459], [-5.571, -4.834, -14.464], [-6.885, -8.648, -14.397], [-10.531, -9.187, -14.384], [-3.734, -5.546, -14.237], [-7.971, -1.535, -14.197], [-9.266, -5.344, -14.195], [-2.418, -1.803, -14.084], [-4.999, -9.312, -14.118], [-4.576, -3.082, -13.857], [-5.83, -6.818, -13.834], [-7.223, -10.694, -13.829], [-11.794, -10.83, -13.793], [-8.522, -7.752, -13.704], [-5.833, -0.06, -13.544], [-7.17, -4.263, -13.471], [-2.552, -7.134, -13.109], [-9.239, -3.346, -12.785], [-8.899, -9.557, -12.315], [-6.693, -8.64, -12.27], [-7.579, -6.25, -12.251], [-3.977, -1.243, -12.25], [-11.273, -9.669, -12.116], [-7.405, -1.034, -11.993], [-5.962, -3.008, -11.879], [-4.633, -7.615, -11.793], [-2.0, -4.205, -10.333], [-6.244, -9.762, -10.239], [-4.022, -5.777, -10.103], [-4.2, -11.191, -10.04], [-10.047, -9.963, -9.996], [-8.018, -5.584, -9.945], [-4.029, -0.095, -9.948], [-5.952, -4.292, -9.836], [-2.007, -2.929, -8.131], [-6.028, -8.548, -8.07], [-8.08, -1.396, -8.068], [-10.015, -8.495, -8.02], [-8.008, -7.101, -8.02], [-4.01, -7.103, -8.026], [-6.028, -2.781, -7.958], [-3.977, -1.488, -7.971], [-10.033, -9.932, -6.02], [-6.02, -9.932, -6.02], [-6.02, -4.257, -6.02], [-2.007, -4.257, -6.02], [-8.027, -5.676, -6.02], [-4.013, -5.676, -6.02], [-8.027, -11.351, -6.02], [-4.013, -11.351, -6.02], [-8.027, -7.095, -4.013], [-4.013, -7.095, -4.013], [-4.013, -1.419, -4.013], [-8.027, -1.419, -4.013], [-6.02, -2.838, -4.013], [-2.007, -2.838, -4.013], [-6.02, -8.514, -4.013], [-10.033, -8.514, -4.013], [-6.02, -4.257, -2.007], [-2.007, -4.257, -2.007], [-6.02, -9.932, -2.007], [-10.033, -9.932, -2.007], [-8.027, -11.351, -2.007], [-4.013, -11.351, -2.007], [-4.013, -5.676, -2.007], [-8.027, -5.676, -2.007], [-4.013, -1.419, 0.0], [-8.027, -1.419, 0.0], [-4.013, -7.095, 0.0], [-8.027, -7.095, 0.0], [-6.02, -8.514, 0.0], [-10.033, -8.514, 0.0], [-2.007, -2.838, 0.0], [-6.02, -2.838, 0.0], [-6.02, -9.932, 2.007], [-10.033, -9.932, 2.007], [-2.007, -4.257, 2.007], [-6.02, -4.257, 2.007], [-4.013, -5.676, 2.007], [-8.027, -5.676, 2.007], [-4.013, -11.351, 2.007], [-8.027, -11.351, 2.007], [-4.013, -7.095, 4.013], [-8.027, -7.095, 4.013], [-8.027, -1.419, 4.013], [-4.013, -1.419, 4.013], [-2.007, -2.838, 4.013], [-6.02, -2.838, 4.013], [-10.033, -8.514, 4.013], [-6.02, -8.514, 4.013], [-2.007, -4.257, 6.02], [-6.02, -4.257, 6.02], [-10.033, -9.932, 6.02], [-6.02, -9.932, 6.02], [-4.013, -11.351, 6.02], [-8.027, -11.351, 6.02], [-8.027, -5.676, 6.02], [-4.013, -5.676, 6.02], [-8.016, -1.459, 7.984], [-10.033, -8.487, 8.013], [-6.039, -8.498, 8.012], [-4.005, -1.438, 8.04], [-4.023, -7.089, 8.047], [-8.036, -7.057, 8.057], [-6.001, -2.872, 8.053], [-2.006, -2.865, 8.061], [-8.011, 0.011, 9.915], [-6.019, -9.97, 9.964], [-10.013, -9.947, 9.975], [-4.029, -0.018, 10.053], [-8.035, -5.644, 10.102], [-5.987, -4.271, 10.103], [-3.996, -5.716, 10.103], [-2.045, -4.253, 10.125], [-8.094, -1.47, 11.822], [-5.951, -8.53, 11.919], [-9.963, -8.63, 12.031], [-7.971, -7.177, 12.03], [-6.061, -2.8, 12.084], [-2.128, -2.731, 12.08], [-3.903, -7.159, 12.119], [-4.094, -1.239, 12.218], [-0.134, -0.126, 13.789], [-5.778, -9.729, 14.026], [-10.142, -10.037, 14.13], [-6.564, -4.007, 14.206], [-7.561, -6.207, 14.24], [-3.585, -6.669, 14.573], [-2.172, -3.015, 14.56], [-3.885, -0.187, 14.621], [-1.744, -0.875, 15.528], [-6.405, -7.723, 15.582], [-4.977, -3.912, 15.616], [-8.655, -4.48, 15.672], [-4.601, -8.47, 15.685], [-10.204, -8.277, 15.747], [-3.164, -4.673, 15.756], [-7.332, -0.716, 15.858], [-5.455, -5.917, 15.859], [-4.064, -2.199, 15.947], [-6.914, -9.612, 16.007], [-9.928, -6.2, 16.026], [-8.526, -2.352, 16.068], [-11.285, -9.944, 16.172], [-9.322, -10.649, 16.31], [-6.643, -3.046, 16.341], [-8.082, -6.966, 16.315], [-4.838, -10.486, 17.273], [-2.098, -2.877, 17.263], [-3.526, -6.696, 17.294], [-8.265, -3.585, 17.494], [-9.662, -7.374, 17.502], [-10.931, -11.136, 17.558], [-3.325, -0.216, 17.594], [-6.123, -7.728, 17.602], [-4.748, -3.982, 17.609], [-5.652, -1.381, 17.824], [-7.041, -5.181, 17.832], [-8.392, -8.947, 17.889], [-9.557, -5.284, 17.936], [-10.898, -9.063, 18.01], [-8.18, -1.5, 18.006], [-6.504, -9.717, 18.086], [-3.796, -2.144, 18.072], [-5.18, -5.939, 18.087], [-9.359, -10.758, 18.437], [-6.711, -3.203, 18.451], [-8.09, -6.967, 18.432], [-3.576, -5.486, 18.967], [-4.91, -9.273, 18.985], [-2.216, -1.682, 18.956], [-6.491, -6.547, 19.301], [-7.803, -10.336, 19.302], [-5.126, -2.752, 19.297], [-8.799, -3.361, 19.482], [-10.146, -7.142, 19.498], [-11.477, -10.923, 19.521], [-4.607, -7.275, 19.561], [-5.919, -11.038, 19.58], [-3.244, -3.473, 19.548], [-5.53, -4.732, 19.803], [-6.853, -8.531, 19.828], [-4.189, -0.945, 19.805], [-3.361, -8.832, 19.953], [-0.677, -1.259, 19.938], [-2.02, -5.044, 19.901], [-8.156, -5.748, 20.112], [-9.478, -9.536, 20.142], [-6.804, -1.974, 20.12], [-3.584, -5.55, 21.103], [-4.92, -9.333, 21.145], [-2.247, -1.749, 21.122], [-8.38, -2.466, 21.339], [-9.719, -6.256, 21.328], [-11.052, -10.035, 21.366], [-6.215, -6.583, 21.414], [-7.54, -10.374, 21.44], [-4.865, -2.803, 21.413], [-7.137, -4.04, 21.672], [-8.472, -7.818, 21.695], [-5.802, -0.258, 21.684], [-2.914, -7.944, 21.775], [-0.244, -0.369, 21.78], [-1.58, -4.153, 21.737], [-5.262, -4.773, 21.92], [-6.599, -8.554, 21.945], [-3.933, -0.985, 21.936], [-8.157, -5.825, 22.23], [-9.492, -9.615, 22.264], [-6.828, -2.045, 22.255], [-3.692, -4.32, 22.783], [-5.033, -8.12, 22.844], [-2.354, -0.529, 22.818], [-6.583, -5.41, 23.123], [-7.928, -9.173, 23.144], [-5.259, -1.617, 23.125], [-0.91, -2.184, 23.301], [-2.249, -5.982, 23.274], [-3.599, -9.759, 23.328], [-4.712, -6.128, 23.378], [-6.058, -9.898, 23.416], [-3.38, -2.325, 23.388], [-5.637, -3.594, 23.634], [-6.953, -7.378, 23.664], [-8.332, -11.143, 23.661], [-3.47, -7.682, 23.743], [-0.788, -0.093, 23.758], [-2.124, -3.884, 23.692], [-8.247, -4.577, 23.901], [-9.608, -8.393, 23.951], [-6.927, -0.802, 23.946]]}}, {"contact_face": "(001)", "contact_strains_percent": [4.5, -5.0], "area_angstrom2": 91.1, "formula": "B72Ge104Ni111", "electron_barrier_eV": 0.54, "hole_barrier_eV": 0.12, "interface_energy_J_per_m2": 0.94, "rough_electron_barriers_at_the_semiconductors_upper_and_lower_faces_from_the_field_in_its_middle_eV": [0.37, 0.7], "k_mesh": [4, 2, 1], "largest_force_eV_per_angstrom": 0.064, "relaxation_settled": true, "thickest_mixed_layer_angstrom": 0.4, "contact_atoms": 183, "contact_atoms_over_3.6_angstrom_from_the_semiconductors": 132, "structure_from_the_learned_potential": {"lattice_angstrom": [[-8.027, 0.0, 0.0], [-4.013, -11.351, 0.0], [-0.598, 0.475, 42.882]], "species": ["Ni", "Ni", "Ni", "Ni", "Ni", "Ni", "B", "B", "B", "B", "B", "B", "Ni", "Ni", "Ni", "Ni", "Ni", "Ni", "B", "Ni", "B", "B", "B", "B", "B", "Ni", "Ni", "Ni", "Ni", "Ni", "Ni", "Ni", "Ni", "Ni", "Ni", "Ni", "Ge", "Ge", "Ge", "Ge", "Ni", "Ni", "Ge", "Ge", "Ge", "Ge", "Ge", "Ge", "Ge", "Ge", "Ge", "Ge", "Ge", "Ge", "Ge", "Ge", "Ge", "Ge", "Ge", "Ge", "Ge", "Ge", "Ge", "Ge", "Ge", "Ge", "Ge", "Ge", "Ge", "Ge", "Ge", "Ge", "Ge", "Ge", "Ge", "Ge", "Ge", "Ge", "Ge", "Ge", "Ge", "Ge", "Ge", "Ge", "Ge", "Ge", "Ge", "Ge", "Ge", "Ge", "Ge", "Ge", "Ge", "Ge", "Ge", "Ge", "Ge", "Ge", "Ge", "Ge", "Ge", "Ge", "Ge", "Ge", "Ge", "Ge", "Ge", "Ge", "Ge", "Ge", "Ge", "Ge", "Ge", "Ge", "Ge", "Ge", "Ge", "Ge", "Ge", "Ge", "Ge", "Ge", "Ge", "Ge", "Ge", "Ge", "Ge", "Ge", "Ge", "Ge", "Ge", "Ge", "Ge", "Ge", "Ge", "Ge", "Ge", "Ni", "Ge", "Ge", "Ge", "Ge", "Ge", "Ni", "Ni", "Ni", "Ni", "Ni", "Ni", "Ni", "Ni", "Ni", "Ni", "Ni", "Ni", "B", "B", "B", "B", "B", "B", "Ni", "Ni", "Ni", "Ni", "Ni", "Ni", "B", "B", "B", "B", "B", "B", "Ni", "Ni", "Ni", "Ni", "Ni", "Ni", "B", "B", "B", "B", "B", "B", "Ni", "Ni", "Ni", "Ni", "Ni", "Ni", "Ni", "Ni", "Ni", "Ni", "Ni", "Ni", "B", "B", "B", "B", "B", "B", "Ni", "Ni", "Ni", "Ni", "Ni", "Ni", "B", "B", "B", "B", "B", "B", "Ni", "Ni", "Ni", "Ni", "Ni", "Ni", "B", "B", "B", "B", "B", "B", "Ni", "Ni", "Ni", "Ni", "Ni", "Ni", "Ni", "Ni", "Ni", "Ni", "Ni", "Ni", "B", "B", "B", "B", "B", "B", "Ni", "Ni", "Ni", "Ni", "Ni", "Ni", "B", "B", "B", "B", "B", "B", "Ni", "Ni", "Ni", "Ni", "Ni", "Ni", "B", "B", "B", "B", "B", "B", "Ni", "Ni", "Ni", "Ni", "Ni", "Ni", "Ni", "Ni", "Ni", "Ni", "Ni", "Ni", "B", "B", "B", "B", "B", "B"], "cartesian_positions_angstrom": [[-4.876, -0.565, -16.084], [-1.498, -2.486, -16.07], [-4.2, -10.049, -16.075], [-2.861, -6.256, -16.061], [-7.542, -8.191, -16.051], [-6.225, -4.354, -16.037], [-5.015, -2.583, -15.73], [-0.372, -0.703, -15.732], [-3.048, -8.273, -15.733], [-1.614, -4.49, -15.715], [-6.351, -6.405, -15.724], [-7.744, -10.178, -15.675], [-5.039, -7.863, -15.447], [-8.33, -5.978, -15.428], [-2.362, -0.243, -15.418], [-3.594, -3.935, -15.396], [-6.98, -2.046, -15.387], [-9.738, -9.69, -15.377], [-5.395, -1.428, -14.343], [-4.849, -5.74, -14.352], [-3.423, -7.145, -14.322], [-4.695, -10.901, -14.31], [-1.989, -3.331, -14.253], [-6.742, -5.318, -14.248], [-8.117, -9.025, -14.239], [-8.077, -3.902, -14.173], [-6.233, -9.63, -14.004], [-9.558, -7.716, -13.901], [-0.952, -1.553, -13.901], [-2.165, -5.381, -13.873], [-8.406, -11.041, -13.812], [-5.601, -3.456, -13.803], [-3.497, -2.033, -13.805], [-3.771, -9.125, -13.775], [-6.949, -7.306, -13.777], [-6.864, -0.119, -13.717], [-3.741, -4.282, -12.652], [-2.494, -0.236, -12.6], [-9.915, -9.591, -12.552], [-8.502, -6.175, -12.463], [-3.662, -6.836, -12.371], [-1.546, -3.321, -12.233], [-5.451, -8.281, -12.192], [-5.249, -1.431, -12.121], [-7.101, -3.495, -11.998], [-8.064, -1.193, -11.84], [-3.993, -5.805, -10.242], [-3.848, -0.046, -10.131], [-2.093, -4.145, -10.091], [-9.87, -9.939, -10.063], [-5.947, -9.717, -10.094], [-6.118, -4.494, -9.956], [-8.23, -5.731, -9.961], [-11.991, -11.169, -9.852], [-6.021, -2.863, -8.08], [-4.007, -7.049, -8.077], [-10.045, -8.519, -8.041], [-3.993, -1.411, -8.054], [-2.018, -2.84, -8.026], [-5.999, -8.471, -7.997], [-8.03, -1.429, -8.003], [-8.052, -7.15, -7.988], [-10.033, -9.932, -6.02], [-6.02, -9.932, -6.02], [-6.02, -4.257, -6.02], [-2.007, -4.257, -6.02], [-8.027, -5.676, -6.02], [-4.013, -5.676, -6.02], [-8.027, -11.351, -6.02], [-4.013, -11.351, -6.02], [-8.027, -7.095, -4.013], [-4.013, -7.095, -4.013], [-4.013, -1.419, -4.013], [-8.027, -1.419, -4.013], [-6.02, -2.838, -4.013], [-2.007, -2.838, -4.013], [-6.02, -8.514, -4.013], [-10.033, -8.514, -4.013], [-6.02, -4.257, -2.007], [-2.007, -4.257, -2.007], [-6.02, -9.932, -2.007], [-10.033, -9.932, -2.007], [-8.027, -11.351, -2.007], [-4.013, -11.351, -2.007], [-4.013, -5.676, -2.007], [-8.027, -5.676, -2.007], [-4.013, -1.419, 0.0], [-8.027, -1.419, 0.0], [-4.013, -7.095, 0.0], [-8.027, -7.095, 0.0], [-6.02, -8.514, 0.0], [-10.033, -8.514, 0.0], [-2.007, -2.838, 0.0], [-6.02, -2.838, 0.0], [-6.02, -9.932, 2.007], [-10.033, -9.932, 2.007], [-2.007, -4.257, 2.007], [-6.02, -4.257, 2.007], [-4.013, -5.676, 2.007], [-8.027, -5.676, 2.007], [-4.013, -11.351, 2.007], [-8.027, -11.351, 2.007], [-4.013, -7.095, 4.013], [-8.027, -7.095, 4.013], [-8.027, -1.419, 4.013], [-4.013, -1.419, 4.013], [-2.007, -2.838, 4.013], [-6.02, -2.838, 4.013], [-10.033, -8.514, 4.013], [-6.02, -8.514, 4.013], [-2.007, -4.257, 6.02], [-6.02, -4.257, 6.02], [-10.033, -9.932, 6.02], [-6.02, -9.932, 6.02], [-4.013, -11.351, 6.02], [-8.027, -11.351, 6.02], [-8.027, -5.676, 6.02], [-4.013, -5.676, 6.02], [-3.983, -7.192, 7.918], [-2.06, -2.754, 7.94], [-8.055, -1.424, 8.028], [-9.992, -8.54, 8.03], [-8.013, -7.089, 8.066], [-4.047, -1.364, 8.082], [-6.003, -8.543, 8.079], [-6.035, -2.858, 8.119], [-4.044, -5.73, 9.809], [-2.094, -4.214, 9.842], [-10.01, -9.989, 10.021], [-8.155, -5.666, 10.093], [-7.971, -0.094, 10.09], [-7.957, -11.263, 10.101], [-6.038, -4.364, 10.143], [-6.002, -9.767, 10.251], [-3.567, -6.883, 11.985], [-1.95, -3.122, 12.1], [-7.841, -1.74, 12.077], [-4.787, -10.62, 12.216], [-9.236, -6.163, 12.357], [-10.631, -9.673, 12.403], [-6.309, -8.218, 12.454], [-5.114, -4.136, 12.492], [-3.587, -0.369, 12.517], [-3.852, -2.469, 13.584], [-4.266, -8.51, 13.636], [-3.021, -4.805, 13.645], [-1.681, -1.094, 13.673], [-5.174, -6.221, 13.664], [-6.455, -2.785, 13.731], [-7.612, -6.706, 13.766], [-9.022, -10.432, 13.81], [-8.544, -4.37, 13.815], [-7.151, -0.484, 13.91], [-9.776, -8.11, 14.037], [-6.523, -10.088, 13.988], [-6.626, -4.88, 14.104], [-5.276, -1.136, 14.131], [-7.899, -8.703, 14.196], [-4.606, -10.553, 14.2], [-1.979, -3.048, 14.293], [-3.29, -6.758, 14.299], [-4.984, -4.246, 15.232], [-3.672, -0.57, 15.282], [-6.265, -8.008, 15.293], [-9.663, -6.1, 15.314], [-8.348, -2.377, 15.298], [-11.004, -9.892, 15.332], [-6.966, -3.759, 15.552], [-9.665, -11.344, 15.602], [-8.291, -7.54, 15.606], [-4.959, -9.45, 15.631], [-3.639, -5.653, 15.672], [-2.271, -1.896, 15.669], [-1.12, -0.117, 15.947], [-7.118, -5.751, 15.947], [-5.798, -1.993, 15.958], [-3.785, -7.688, 15.979], [-2.477, -3.919, 15.986], [-8.429, -9.574, 15.988], [-10.079, -10.215, 17.078], [-2.734, -0.757, 17.068], [-7.416, -2.654, 17.059], [-4.098, -4.538, 17.062], [-8.741, -6.427, 17.067], [-5.403, -8.33, 17.079], [-4.013, -9.728, 17.602], [-4.69, -0.273, 17.568], [-1.333, -2.16, 17.586], [-6.03, -4.054, 17.534], [-2.677, -5.939, 17.602], [-7.356, -7.833, 17.552], [-9.844, -8.203, 17.528], [-6.494, -10.096, 17.529], [-7.177, -0.636, 17.513], [-3.827, -2.525, 17.521], [-8.518, -4.42, 17.528], [-5.165, -6.311, 17.517], [-3.756, -7.71, 18.034], [-8.432, -9.606, 18.029], [-1.083, -0.148, 18.018], [-5.766, -2.045, 18.013], [-2.426, -3.926, 18.041], [-7.099, -5.82, 18.011], [-10.04, -10.237, 19.144], [-2.688, -0.773, 19.139], [-7.364, -2.678, 19.133], [-4.046, -4.548, 19.138], [-8.699, -6.457, 19.138], [-5.369, -8.334, 19.144], [-8.855, -8.462, 19.429], [-5.504, -10.347, 19.421], [-6.184, -0.895, 19.412], [-2.839, -2.78, 19.429], [-7.526, -4.681, 19.421], [-4.17, -6.558, 19.424], [-10.817, -7.954, 19.819], [-7.473, -9.851, 19.819], [-8.143, -0.393, 19.809], [-4.801, -2.273, 19.816], [-9.484, -4.175, 19.821], [-6.137, -6.057, 19.813], [-10.498, -11.141, 20.905], [-3.141, -1.674, 20.909], [-7.822, -3.569, 20.909], [-4.481, -5.456, 20.911], [-9.162, -7.35, 20.909], [-5.815, -9.244, 20.906], [-9.376, -9.368, 21.389], [-2.015, 0.092, 21.383], [-6.703, -1.803, 21.378], [-3.358, -3.691, 21.385], [-8.04, -5.584, 21.383], [-4.694, -7.472, 21.384], [-3.894, -9.776, 21.391], [-4.564, -0.317, 21.402], [-1.221, -2.21, 21.399], [-5.902, -4.098, 21.406], [-2.561, -5.991, 21.402], [-7.241, -7.882, 21.389], [-10.8, -8.005, 21.876], [-7.454, -9.899, 21.873], [-8.123, -0.441, 21.869], [-4.783, -2.332, 21.881], [-9.461, -4.222, 21.878], [-6.118, -6.111, 21.874], [-10.478, -11.194, 22.961], [-3.121, -1.731, 22.97], [-7.799, -3.626, 22.972], [-4.463, -5.517, 22.976], [-9.142, -7.404, 22.969], [-5.794, -9.295, 22.958], [-4.416, -10.688, 23.353], [-5.083, -1.231, 23.372], [-1.738, -3.12, 23.368], [-6.421, -5.012, 23.382], [-3.081, -6.906, 23.374], [-7.762, -8.795, 23.355], [-3.212, -8.916, 23.638], [-7.904, -10.8, 23.642], [-0.544, -1.344, 23.638], [-5.225, -3.238, 23.653], [-1.885, -5.128, 23.641], [-6.572, -7.02, 23.63], [-5.495, -0.07, 24.749], [-2.147, -1.966, 24.756], [-6.826, -3.852, 24.776], [-3.488, -5.743, 24.764], [-8.174, -7.648, 24.761], [-4.825, -9.537, 24.744], [-11.447, -10.936, 25.252], [-4.081, -1.476, 25.272], [-8.758, -3.369, 25.264], [-5.423, -5.256, 25.291], [-10.101, -7.148, 25.272], [-6.758, -9.049, 25.245], [-9.251, -9.407, 25.217], [-1.894, 0.047, 25.198], [-6.57, -1.838, 25.2], [-3.219, -3.734, 25.205], [-7.9, -5.628, 25.19], [-4.562, -7.515, 25.173], [-3.179, -8.92, 25.709], [-7.861, -10.807, 25.705], [-0.49, -1.346, 25.705], [-5.183, -3.241, 25.729], [-1.83, -5.14, 25.704], [-6.535, -7.045, 25.686]]}, "structure_relaxed_in_r2scan": {"lattice_angstrom": [[-8.027, 0.0, 0.0], [-4.013, -11.351, 0.0], [-0.679, 0.418, 42.906]], "species": ["Ni", "Ni", "Ni", "Ni", "Ni", "Ni", "B", "B", "B", "B", "B", "B", "Ni", "Ni", "Ni", "Ni", "Ni", "Ni", "B", "Ni", "B", "B", "B", "B", "B", "Ni", "Ni", "Ni", "Ni", "Ni", "Ni", "Ni", "Ni", "Ni", "Ni", "Ni", "Ge", "Ge", "Ge", "Ge", "Ni", "Ni", "Ge", "Ge", "Ge", "Ge", "Ge", "Ge", "Ge", "Ge", "Ge", "Ge", "Ge", "Ge", "Ge", "Ge", "Ge", "Ge", "Ge", "Ge", "Ge", "Ge", "Ge", "Ge", "Ge", "Ge", "Ge", "Ge", "Ge", "Ge", "Ge", "Ge", "Ge", "Ge", "Ge", "Ge", "Ge", "Ge", "Ge", "Ge", "Ge", "Ge", "Ge", "Ge", "Ge", "Ge", "Ge", "Ge", "Ge", "Ge", "Ge", "Ge", "Ge", "Ge", "Ge", "Ge", "Ge", "Ge", "Ge", "Ge", "Ge", "Ge", "Ge", "Ge", "Ge", "Ge", "Ge", "Ge", "Ge", "Ge", "Ge", "Ge", "Ge", "Ge", "Ge", "Ge", "Ge", "Ge", "Ge", "Ge", "Ge", "Ge", "Ge", "Ge", "Ge", "Ge", "Ge", "Ge", "Ge", "Ge", "Ge", "Ge", "Ge", "Ge", "Ge", "Ge", "Ge", "Ni", "Ge", "Ge", "Ge", "Ge", "Ge", "Ni", "Ni", "Ni", "Ni", "Ni", "Ni", "Ni", "Ni", "Ni", "Ni", "Ni", "Ni", "B", "B", "B", "B", "B", "B", "Ni", "Ni", "Ni", "Ni", "Ni", "Ni", "B", "B", "B", "B", "B", "B", "Ni", "Ni", "Ni", "Ni", "Ni", "Ni", "B", "B", "B", "B", "B", "B", "Ni", "Ni", "Ni", "Ni", "Ni", "Ni", "Ni", "Ni", "Ni", "Ni", "Ni", "Ni", "B", "B", "B", "B", "B", "B", "Ni", "Ni", "Ni", "Ni", "Ni", "Ni", "B", "B", "B", "B", "B", "B", "Ni", "Ni", "Ni", "Ni", "Ni", "Ni", "B", "B", "B", "B", "B", "B", "Ni", "Ni", "Ni", "Ni", "Ni", "Ni", "Ni", "Ni", "Ni", "Ni", "Ni", "Ni", "B", "B", "B", "B", "B", "B", "Ni", "Ni", "Ni", "Ni", "Ni", "Ni", "B", "B", "B", "B", "B", "B", "Ni", "Ni", "Ni", "Ni", "Ni", "Ni", "B", "B", "B", "B", "B", "B", "Ni", "Ni", "Ni", "Ni", "Ni", "Ni", "Ni", "Ni", "Ni", "Ni", "Ni", "Ni", "B", "B", "B", "B", "B", "B"], "cartesian_positions_angstrom": [[-4.851, -0.575, -16.091], [-1.478, -2.504, -16.094], [-4.176, -10.057, -16.074], [-2.836, -6.268, -16.08], [-7.499, -8.22, -16.062], [-6.197, -4.366, -16.046], [-5.013, -2.592, -15.686], [-0.372, -0.718, -15.707], [-3.042, -8.279, -15.719], [-1.618, -4.507, -15.685], [-6.35, -6.411, -15.717], [-7.737, -10.184, -15.646], [-5.03, -7.858, -15.433], [-8.334, -6.007, -15.425], [-2.36, -0.26, -15.415], [-3.598, -3.971, -15.408], [-6.983, -2.067, -15.371], [-9.73, -9.689, -15.352], [-5.404, -1.416, -14.34], [-4.846, -5.745, -14.348], [-3.405, -7.138, -14.324], [-4.684, -10.907, -14.29], [-1.996, -3.336, -14.263], [-6.737, -5.317, -14.235], [-8.107, -9.021, -14.215], [-8.109, -3.957, -14.13], [-6.227, -9.642, -14.029], [-9.555, -7.722, -13.87], [-0.956, -1.582, -13.915], [-2.194, -5.402, -13.869], [-8.394, -11.049, -13.81], [-5.634, -3.47, -13.785], [-3.521, -2.05, -13.888], [-3.756, -9.112, -13.782], [-6.944, -7.311, -13.789], [-6.85, -0.12, -13.725], [-3.757, -4.255, -12.663], [-2.479, -0.301, -12.602], [-9.9, -9.606, -12.537], [-8.464, -6.149, -12.468], [-3.71, -6.817, -12.369], [-1.607, -3.296, -12.236], [-5.456, -8.336, -12.185], [-5.186, -1.455, -12.103], [-7.166, -3.478, -11.963], [-8.025, -1.141, -11.863], [-4.029, -5.814, -10.23], [-3.827, -0.021, -10.096], [-2.113, -4.155, -10.097], [-9.863, -9.955, -10.047], [-5.955, -9.698, -10.055], [-6.146, -4.485, -9.936], [-8.258, -5.74, -9.947], [-12.004, -11.158, -9.849], [-6.028, -2.855, -8.075], [-4.01, -7.048, -8.065], [-10.051, -8.519, -8.035], [-3.994, -1.418, -8.046], [-2.026, -2.848, -8.03], [-6.001, -8.454, -7.973], [-8.041, -1.429, -8.002], [-8.057, -7.155, -7.975], [-10.033, -9.932, -6.02], [-6.02, -9.932, -6.02], [-6.02, -4.257, -6.02], [-2.007, -4.257, -6.02], [-8.027, -5.676, -6.02], [-4.013, -5.676, -6.02], [-8.027, -11.351, -6.02], [-4.013, -11.351, -6.02], [-8.027, -7.095, -4.013], [-4.013, -7.095, -4.013], [-4.013, -1.419, -4.013], [-8.027, -1.419, -4.013], [-6.02, -2.838, -4.013], [-2.007, -2.838, -4.013], [-6.02, -8.514, -4.013], [-10.033, -8.514, -4.013], [-6.02, -4.257, -2.007], [-2.007, -4.257, -2.007], [-6.02, -9.932, -2.007], [-10.033, -9.932, -2.007], [-8.027, -11.351, -2.007], [-4.013, -11.351, -2.007], [-4.013, -5.676, -2.007], [-8.027, -5.676, -2.007], [-4.013, -1.419, 0.0], [-8.027, -1.419, 0.0], [-4.013, -7.095, 0.0], [-8.027, -7.095, 0.0], [-6.02, -8.514, 0.0], [-10.033, -8.514, 0.0], [-2.007, -2.838, 0.0], [-6.02, -2.838, 0.0], [-6.02, -9.932, 2.007], [-10.033, -9.932, 2.007], [-2.007, -4.257, 2.007], [-6.02, -4.257, 2.007], [-4.013, -5.676, 2.007], [-8.027, -5.676, 2.007], [-4.013, -11.351, 2.007], [-8.027, -11.351, 2.007], [-4.013, -7.095, 4.013], [-8.027, -7.095, 4.013], [-8.027, -1.419, 4.013], [-4.013, -1.419, 4.013], [-2.007, -2.838, 4.013], [-6.02, -2.838, 4.013], [-10.033, -8.514, 4.013], [-6.02, -8.514, 4.013], [-2.007, -4.257, 6.02], [-6.02, -4.257, 6.02], [-10.033, -9.932, 6.02], [-6.02, -9.932, 6.02], [-4.013, -11.351, 6.02], [-8.027, -11.351, 6.02], [-8.027, -5.676, 6.02], [-4.013, -5.676, 6.02], [-3.977, -7.203, 7.905], [-2.064, -2.753, 7.935], [-8.06, -1.427, 8.026], [-9.982, -8.539, 8.023], [-8.009, -7.082, 8.069], [-4.041, -1.353, 8.082], [-5.997, -8.54, 8.077], [-6.027, -2.847, 8.119], [-4.043, -5.739, 9.786], [-2.109, -4.208, 9.838], [-10.011, -9.987, 10.004], [-8.166, -5.652, 10.095], [-7.938, -0.12, 10.093], [-7.928, -11.24, 10.098], [-6.02, -4.364, 10.138], [-6.004, -9.697, 10.286], [-3.554, -6.865, 11.963], [-1.973, -3.082, 12.077], [-7.833, -1.76, 12.07], [-4.748, -10.63, 12.161], [-9.235, -6.171, 12.351], [-10.618, -9.63, 12.382], [-6.318, -8.162, 12.426], [-5.1, -4.13, 12.491], [-3.588, -0.394, 12.513], [-3.826, -2.467, 13.618], [-4.269, -8.51, 13.627], [-2.983, -4.804, 13.601], [-1.652, -1.073, 13.665], [-5.152, -6.213, 13.634], [-6.42, -2.773, 13.737], [-7.592, -6.67, 13.768], [-9.002, -10.411, 13.793], [-8.505, -4.337, 13.762], [-7.118, -0.478, 13.892], [-9.762, -8.093, 14.057], [-6.491, -10.051, 13.923], [-6.605, -4.87, 14.096], [-5.245, -1.113, 14.108], [-7.888, -8.684, 14.162], [-4.586, -10.554, 14.157], [-1.942, -3.048, 14.27], [-3.278, -6.757, 14.273], [-4.953, -4.214, 15.213], [-3.636, -0.513, 15.259], [-6.25, -8.003, 15.264], [-9.631, -6.059, 15.281], [-8.314, -2.354, 15.265], [-10.98, -9.874, 15.297], [-6.928, -3.737, 15.541], [-9.629, -11.322, 15.573], [-8.263, -7.513, 15.584], [-4.93, -9.43, 15.588], [-3.597, -5.62, 15.63], [-2.243, -1.863, 15.619], [-1.097, -0.082, 15.938], [-7.098, -5.724, 15.946], [-5.771, -1.96, 15.953], [-3.764, -7.656, 15.965], [-2.472, -3.881, 15.974], [-8.433, -9.53, 15.978], [-10.084, -10.218, 17.055], [-2.732, -0.766, 17.04], [-7.412, -2.658, 17.035], [-4.102, -4.549, 17.04], [-8.744, -6.429, 17.049], [-5.4, -8.34, 17.049], [-4.009, -9.722, 17.55], [-4.68, -0.259, 17.531], [-1.329, -2.153, 17.53], [-6.019, -4.046, 17.504], [-2.672, -5.926, 17.546], [-7.344, -7.818, 17.511], [-9.854, -8.213, 17.557], [-6.511, -10.108, 17.544], [-7.187, -0.651, 17.54], [-3.841, -2.537, 17.541], [-8.527, -4.434, 17.547], [-5.168, -6.327, 17.543], [-3.764, -7.718, 18.029], [-8.437, -9.6, 18.024], [-1.094, -0.152, 18.005], [-5.772, -2.043, 18.009], [-2.433, -3.928, 18.029], [-7.101, -5.815, 18.006], [-10.072, -10.259, 19.131], [-2.72, -0.796, 19.12], [-7.393, -2.702, 19.118], [-4.075, -4.572, 19.128], [-8.723, -6.481, 19.128], [-5.396, -8.365, 19.131], [-8.9, -8.49, 19.436], [-5.551, -10.377, 19.416], [-6.23, -0.922, 19.415], [-2.881, -2.808, 19.426], [-7.567, -4.708, 19.424], [-4.213, -6.589, 19.425], [-10.843, -7.958, 19.824], [-7.498, -9.857, 19.818], [-8.172, -0.394, 19.809], [-4.818, -2.27, 19.816], [-9.507, -4.175, 19.818], [-6.16, -6.067, 19.813], [-10.5, -11.144, 20.902], [-3.141, -1.677, 20.906], [-7.825, -3.572, 20.904], [-4.481, -5.461, 20.909], [-9.166, -7.354, 20.909], [-5.819, -9.25, 20.903], [-9.386, -9.372, 21.365], [-2.026, 0.086, 21.357], [-6.714, -1.805, 21.344], [-3.368, -3.695, 21.36], [-8.049, -5.587, 21.356], [-4.705, -7.476, 21.36], [-3.892, -9.787, 21.424], [-4.562, -0.326, 21.435], [-1.219, -2.219, 21.428], [-5.899, -4.106, 21.425], [-2.557, -6.002, 21.434], [-7.241, -7.893, 21.421], [-10.808, -8.016, 21.885], [-7.46, -9.91, 21.877], [-8.131, -0.452, 21.874], [-4.792, -2.342, 21.881], [-9.465, -4.232, 21.88], [-6.124, -6.119, 21.876], [-10.47, -11.209, 22.964], [-3.108, -1.744, 22.971], [-7.778, -3.637, 22.964], [-4.449, -5.523, 22.971], [-9.128, -7.413, 22.971], [-5.779, -9.305, 22.957], [-4.386, -10.671, 23.354], [-5.046, -1.21, 23.362], [-1.695, -3.1, 23.356], [-6.387, -4.993, 23.371], [-3.05, -6.89, 23.372], [-7.727, -8.774, 23.348], [-3.197, -8.905, 23.659], [-7.896, -10.784, 23.658], [-0.523, -1.333, 23.657], [-5.21, -3.224, 23.668], [-1.873, -5.109, 23.656], [-6.558, -7.002, 23.648], [-5.511, -0.094, 24.764], [-2.159, -1.986, 24.764], [-6.838, -3.877, 24.787], [-3.498, -5.774, 24.771], [-8.188, -7.673, 24.779], [-4.838, -9.56, 24.765], [-11.464, -10.949, 25.232], [-4.096, -1.485, 25.247], [-8.769, -3.378, 25.224], [-5.436, -5.267, 25.266], [-10.112, -7.16, 25.251], [-6.774, -9.063, 25.208], [-9.295, -9.444, 25.281], [-1.933, 0.01, 25.258], [-6.605, -1.876, 25.269], [-3.253, -3.773, 25.257], [-7.932, -5.662, 25.246], [-4.598, -7.555, 25.232], [-3.21, -8.941, 25.748], [-7.894, -10.818, 25.735], [-0.524, -1.366, 25.741], [-5.214, -3.26, 25.748], [-1.854, -5.159, 25.735], [-6.568, -7.073, 25.715]]}}, {"contact_face": "(001)", "contact_strains_percent": [4.4, -4.9], "area_angstrom2": 91.1, "formula": "B82Ge104Ni123", "electron_barrier_eV": 0.56, "hole_barrier_eV": 0.09, "interface_energy_J_per_m2": 0.95, "rough_electron_barriers_at_the_semiconductors_upper_and_lower_faces_from_the_field_in_its_middle_eV": [0.48, 0.65], "k_mesh": [4, 4, 1], "largest_force_eV_per_angstrom": 0.054, "relaxation_settled": true, "thickest_mixed_layer_angstrom": 1.3, "contact_atoms": 205, "contact_atoms_over_3.6_angstrom_from_the_semiconductors": 150, "structure_from_the_learned_potential": {"lattice_angstrom": [[8.027, 5.676, 0.0], [-8.027, 5.676, 0.0], [-3.712, -0.357, 44.773]], "species": ["B", "B", "B", "B", "B", "B", "Ni", "Ni", "Ni", "Ni", "Ni", "Ni", "Ni", "Ni", "Ni", "Ni", "Ni", "Ni", "B", "B", "B", "B", "B", "B", "Ni", "B", "Ni", "Ni", "Ni", "Ni", "Ni", "B", "B", "B", "Ni", "Ni", "Ni", "Ni", "Ni", "Ge", "Ge", "Ge", "Ge", "Ni", "Ge", "Ni", "Ge", "Ge", "Ge", "Ge", "Ge", "Ge", "Ge", "Ge", "Ge", "Ge", "Ge", "Ge", "Ge", "Ge", "Ge", "Ge", "Ge", "Ge", "Ge", "Ge", "Ge", "Ge", "Ge", "Ge", "Ge", "Ge", "Ge", "Ge", "Ge", "Ge", "Ge", "Ge", "Ge", "Ge", "Ge", "Ge", "Ge", "Ge", "Ge", "Ge", "Ge", "Ge", "Ge", "Ge", "Ge", "Ge", "Ge", "Ge", "Ge", "Ge", "Ge", "Ge", "Ge", "Ge", "Ge", "Ge", "Ge", "Ge", "Ge", "Ge", "Ge", "Ge", "Ge", "Ge", "Ge", "Ge", "Ge", "Ge", "Ge", "Ge", "Ge", "Ge", "Ge", "Ge", "Ge", "Ge", "Ge", "Ge", "Ge", "Ge", "Ge", "Ge", "Ge", "Ge", "Ge", "Ge", "Ge", "Ge", "Ge", "Ge", "Ge", "Ge", "Ge", "Ge", "Ni", "Ge", "Ni", "Ge", "Ge", "Ge", "Ge", "Ni", "Ni", "Ni", "Ni", "Ni", "Ni", "Ni", "Ni", "Ni", "Ni", "B", "B", "B", "B", "Ni", "B", "B", "Ni", "Ni", "Ni", "Ni", "Ni", "Ni", "Ni", "B", "B", "B", "B", "B", "B", "Ni", "Ni", "Ni", "Ni", "Ni", "Ni", "B", "B", "B", "B", "B", "B", "Ni", "Ni", "Ni", "Ni", "Ni", "Ni", "Ni", "Ni", "Ni", "Ni", "Ni", "Ni", "B", "B", "B", "B", "B", "B", "Ni", "Ni", "Ni", "Ni", "Ni", "Ni", "B", "B", "B", "B", "B", "B", "Ni", "Ni", "Ni", "Ni", "Ni", "Ni", "B", "B", "B", "B", "B", "B", "Ni", "Ni", "Ni", "Ni", "Ni", "Ni", "Ni", "Ni", "Ni", "Ni", "Ni", "Ni", "B", "B", "B", "B", "B", "B", "Ni", "Ni", "Ni", "Ni", "Ni", "Ni", "B", "B", "B", "B", "B", "B", "Ni", "Ni", "Ni", "Ni", "Ni", "Ni", "B", "B", "B", "B", "B", "B", "Ni", "Ni", "Ni", "Ni", "Ni", "Ni", "Ni", "Ni", "Ni", "Ni", "Ni", "Ni", "B", "B", "B", "B", "B", "B", "Ni", "Ni", "Ni", "Ni", "Ni", "Ni", "B", "B", "B", "B", "B", "B", "Ni", "Ni", "Ni", "Ni", "Ni", "Ni"], "cartesian_positions_angstrom": [[0.364, 10.682, -16.24], [0.373, 6.921, -16.205], [4.383, 5.955, -16.217], [-3.651, 4.019, -16.149], [-3.638, 7.847, -16.152], [0.37, 3.066, -16.164], [0.908, 4.967, -15.954], [0.939, 1.195, -15.924], [4.918, 4.03, -15.9], [-3.102, 5.901, -15.865], [0.885, 8.772, -15.751], [6.48, 5.918, -15.797], [4.915, 7.808, -15.674], [2.509, 3.085, -15.685], [-1.493, 7.814, -15.669], [2.516, 6.848, -15.647], [-1.463, 4.003, -15.632], [-5.5, 4.995, -15.622], [-0.956, 2.066, -15.362], [3.108, 4.918, -15.356], [-0.921, 5.916, -15.342], [-1.0, 9.716, -15.323], [3.001, 8.761, -15.255], [-4.952, 6.899, -15.252], [0.251, 10.888, -14.208], [-0.116, 4.882, -14.133], [4.3, 5.945, -14.073], [-3.618, 4.007, -14.014], [-3.625, 7.958, -14.019], [0.256, 2.902, -14.014], [0.311, 6.943, -13.998], [-4.05, 6.003, -13.957], [3.61, 7.802, -13.915], [-0.173, 8.898, -13.864], [2.034, 4.869, -13.719], [-1.99, 5.855, -13.65], [-1.939, 9.885, -13.524], [-5.905, 6.688, -13.505], [1.905, 8.97, -13.478], [6.604, 6.675, -13.44], [-1.661, 7.819, -12.506], [-1.732, 3.757, -12.48], [2.171, 6.859, -12.459], [4.859, 7.722, -12.322], [4.036, 4.302, -12.321], [0.218, 4.751, -12.186], [-4.719, 4.94, -12.167], [1.83, 2.92, -12.147], [0.776, 10.544, -12.053], [5.86, 7.129, -10.223], [-1.872, 7.11, -10.092], [4.068, 5.45, -10.034], [-0.022, 5.495, -10.025], [-4.02, 5.871, -10.001], [2.037, 6.827, -9.978], [-0.012, 0.188, -9.973], [1.991, 1.658, -9.956], [2.036, 8.499, -8.113], [-2.056, 2.782, -8.095], [-4.013, 4.289, -8.077], [-1.96, 8.496, -8.05], [0.028, 9.952, -8.064], [-0.068, 4.222, -7.975], [4.061, 4.201, -7.963], [1.991, 2.927, -7.916], [2.007, 7.095, -6.02], [-2.007, 7.095, -6.02], [6.02, 7.095, -6.02], [-6.02, 7.095, -6.02], [-4.013, 5.676, -6.02], [0.0, 0.0, -6.02], [0.0, 5.676, -6.02], [4.013, 5.676, -6.02], [-4.013, 4.257, -4.013], [0.0, 9.932, -4.013], [0.0, 4.257, -4.013], [4.013, 4.257, -4.013], [-2.007, 8.514, -4.013], [2.007, 2.838, -4.013], [2.007, 8.514, -4.013], [-2.007, 2.838, -4.013], [-2.007, 7.095, -2.007], [-6.02, 7.095, -2.007], [2.007, 7.095, -2.007], [6.02, 7.095, -2.007], [-8.027, 5.676, -2.007], [4.013, 5.676, -2.007], [-4.013, 5.676, -2.007], [0.0, 5.676, -2.007], [0.0, 9.932, 0.0], [4.013, 4.257, 0.0], [-4.013, 4.257, 0.0], [0.0, 4.257, 0.0], [2.007, 2.838, 0.0], [-2.007, 2.838, 0.0], [-2.007, 8.514, 0.0], [2.007, 8.514, 0.0], [-6.02, 7.095, 2.007], [6.02, 7.095, 2.007], [-2.007, 7.095, 2.007], [2.007, 7.095, 2.007], [4.013, 5.676, 2.007], [0.0, 5.676, 2.007], [-8.027, 5.676, 2.007], [-4.013, 5.676, 2.007], [4.013, 4.257, 4.013], [0.0, 4.257, 4.013], [0.0, 9.932, 4.013], [-4.013, 4.257, 4.013], [-2.007, 2.838, 4.013], [2.007, 8.514, 4.013], [2.007, 2.838, 4.013], [-2.007, 8.514, 4.013], [6.02, 7.095, 6.02], [2.007, 7.095, 6.02], [-6.02, 7.095, 6.02], [-2.007, 7.095, 6.02], [0.0, 5.676, 6.02], [-4.013, 5.676, 6.02], [4.013, 5.676, 6.02], [0.0, 0.0, 6.02], [4.02, 4.145, 7.92], [-0.035, 4.244, 7.962], [1.954, 2.864, 7.98], [-2.029, 2.867, 7.988], [-1.958, 8.506, 8.067], [0.039, 9.967, 8.099], [-4.05, 4.289, 8.117], [1.994, 8.459, 8.14], [4.089, 5.624, 9.795], [6.084, 7.027, 9.895], [-0.046, 5.45, 10.054], [-4.137, 5.89, 10.055], [-1.89, 7.072, 10.099], [1.984, 6.854, 10.111], [1.947, 1.733, 10.12], [-7.804, 5.611, 10.231], [-2.854, 2.747, 11.866], [4.611, 4.812, 12.072], [-1.067, 4.455, 12.175], [-3.076, 6.318, 12.205], [-5.112, 5.002, 12.261], [0.666, 10.047, 12.293], [-1.337, 8.009, 12.386], [2.197, 3.004, 12.445], [6.894, 6.057, 12.494], [2.221, 7.062, 12.572], [-3.595, 8.709, 13.548], [4.439, 6.911, 13.629], [2.789, 5.033, 13.669], [-1.221, 2.303, 13.729], [2.823, 8.904, 13.764], [-5.217, 6.846, 13.77], [-1.349, 9.816, 13.81], [-1.164, 6.038, 13.802], [0.481, 4.066, 13.94], [0.445, 7.928, 13.943], [-3.07, 6.881, 14.147], [1.0, 2.165, 14.168], [0.924, 5.976, 14.165], [0.95, 9.804, 14.257], [-3.594, 5.004, 14.294], [-3.078, 3.067, 14.297], [4.808, 4.92, 14.301], [0.376, 0.343, 14.32], [2.316, 6.973, 15.315], [6.167, 6.048, 15.325], [-1.783, 7.935, 15.332], [2.376, 3.178, 15.322], [-1.642, 4.112, 15.379], [-5.718, 5.039, 15.441], [1.676, 5.037, 15.626], [-6.29, 6.946, 15.673], [-2.304, 5.995, 15.669], [1.65, 8.812, 15.705], [-2.3, 2.246, 15.758], [5.66, 4.124, 15.754], [-0.1, 2.265, 15.94], [-0.101, 6.084, 15.959], [-4.114, 7.0, 15.968], [-0.149, 9.837, 15.978], [-4.143, 3.217, 15.994], [3.827, 5.151, 15.98], [2.514, 7.925, 17.126], [-1.481, 5.105, 17.128], [-5.493, 6.046, 17.158], [-1.478, 1.309, 17.122], [-1.506, 8.877, 17.13], [2.496, 4.145, 17.109], [4.432, 7.031, 17.502], [0.397, 4.182, 17.478], [-3.603, 5.13, 17.509], [0.415, 0.398, 17.494], [0.406, 7.979, 17.5], [4.414, 3.252, 17.477], [1.961, 6.046, 17.637], [-2.031, 3.219, 17.69], [1.974, 9.828, 17.723], [5.985, 5.111, 17.675], [-2.042, 6.997, 17.648], [1.972, 2.268, 17.638], [3.869, 5.157, 18.035], [-0.128, 2.306, 18.015], [-4.148, 3.251, 18.048], [-0.142, 9.88, 18.035], [-0.131, 6.101, 18.023], [-4.141, 7.049, 18.029], [2.534, 7.951, 19.209], [-1.482, 5.151, 19.202], [-5.491, 6.103, 19.215], [-1.471, 1.351, 19.204], [-1.483, 8.915, 19.203], [2.524, 4.187, 19.187], [4.756, 8.047, 19.427], [0.733, 5.21, 19.405], [-3.279, 6.157, 19.418], [0.732, 1.426, 19.417], [0.742, 8.992, 19.419], [4.744, 4.259, 19.405], [4.145, 6.13, 19.815], [0.114, 3.298, 19.804], [-3.896, 4.244, 19.821], [0.123, 10.862, 19.816], [0.122, 7.079, 19.815], [-3.889, 8.029, 19.809], [1.467, 8.139, 20.929], [-2.547, 5.303, 20.929], [-6.565, 6.246, 20.93], [5.486, 7.19, 20.929], [-2.545, 9.089, 20.925], [1.462, 4.357, 20.912], [1.99, 6.232, 21.337], [-2.025, 3.394, 21.343], [1.988, 10.016, 21.35], [6.006, 5.286, 21.359], [-2.026, 7.179, 21.35], [1.986, 2.447, 21.334], [3.626, 8.101, 21.453], [-0.393, 5.266, 21.448], [-4.401, 6.212, 21.457], [-0.389, 1.482, 21.453], [-0.392, 9.049, 21.449], [3.622, 4.318, 21.433], [4.149, 6.19, 21.87], [0.13, 3.359, 21.861], [-3.88, 4.302, 21.876], [0.13, 10.922, 21.877], [0.13, 7.142, 21.872], [-3.88, 8.09, 21.866], [1.474, 8.206, 22.987], [-2.534, 5.363, 22.989], [-6.548, 6.308, 22.985], [5.492, 7.256, 22.988], [-2.544, 9.154, 22.988], [1.478, 4.418, 22.969], [0.853, 6.289, 23.37], [-3.154, 3.449, 23.385], [0.862, 10.073, 23.391], [4.88, 5.347, 23.391], [-3.153, 7.235, 23.376], [0.86, 2.502, 23.368], [3.076, 6.37, 23.577], [-0.937, 3.518, 23.584], [-4.952, 4.468, 23.592], [7.095, 5.415, 23.603], [-0.94, 7.326, 23.592], [3.072, 2.578, 23.576], [1.739, 9.191, 24.784], [-2.273, 6.356, 24.771], [1.737, 1.621, 24.768], [-2.272, 2.566, 24.775], [5.762, 4.457, 24.782], [1.736, 5.408, 24.746], [3.65, 8.288, 25.116], [-0.373, 5.45, 25.095], [-4.38, 6.391, 25.104], [-0.366, 1.66, 25.127], [-0.361, 9.237, 25.153], [3.65, 4.501, 25.095], [1.194, 7.32, 25.302], [-2.814, 4.479, 25.313], [-6.824, 5.427, 25.312], [5.214, 6.366, 25.31], [-2.82, 8.262, 25.309], [1.19, 3.528, 25.281], [3.094, 6.403, 25.637], [-0.917, 3.562, 25.646], [-4.93, 4.508, 25.66], [7.125, 5.465, 25.674], [-0.917, 7.36, 25.66], [3.09, 2.621, 25.636], [1.744, 9.249, 26.872], [-2.258, 6.409, 26.852], [1.747, 1.687, 26.848], [-2.264, 2.614, 26.846], [5.789, 4.51, 26.852], [1.732, 5.445, 26.796], [-4.043, 3.638, 27.071], [-0.044, 6.468, 27.016], [-4.057, 7.414, 27.015], [-0.032, 2.694, 27.054], [-0.033, 10.251, 27.097], [3.98, 5.529, 27.019], [3.324, 7.408, 27.403], [-0.664, 4.567, 27.397], [-4.685, 5.518, 27.414], [7.39, 6.456, 27.45], [-0.668, 8.329, 27.472], [3.368, 3.603, 27.407]]}, "structure_relaxed_in_r2scan": {"lattice_angstrom": [[8.027, 5.676, 0.0], [-8.027, 5.676, 0.0], [-3.722, -0.391, 44.783]], "species": ["B", "B", "B", "B", "B", "B", "Ni", "Ni", "Ni", "Ni", "Ni", "Ni", "Ni", "Ni", "Ni", "Ni", "Ni", "Ni", "B", "B", "B", "B", "B", "B", "Ni", "B", "Ni", "Ni", "Ni", "Ni", "Ni", "B", "B", "B", "Ni", "Ni", "Ni", "Ni", "Ni", "Ge", "Ge", "Ge", "Ge", "Ni", "Ge", "Ni", "Ge", "Ge", "Ge", "Ge", "Ge", "Ge", "Ge", "Ge", "Ge", "Ge", "Ge", "Ge", "Ge", "Ge", "Ge", "Ge", "Ge", "Ge", "Ge", "Ge", "Ge", "Ge", "Ge", "Ge", "Ge", "Ge", "Ge", "Ge", "Ge", "Ge", "Ge", "Ge", "Ge", "Ge", "Ge", "Ge", "Ge", "Ge", "Ge", "Ge", "Ge", "Ge", "Ge", "Ge", "Ge", "Ge", "Ge", "Ge", "Ge", "Ge", "Ge", "Ge", "Ge", "Ge", "Ge", "Ge", "Ge", "Ge", "Ge", "Ge", "Ge", "Ge", "Ge", "Ge", "Ge", "Ge", "Ge", "Ge", "Ge", "Ge", "Ge", "Ge", "Ge", "Ge", "Ge", "Ge", "Ge", "Ge", "Ge", "Ge", "Ge", "Ge", "Ge", "Ge", "Ge", "Ge", "Ge", "Ge", "Ge", "Ge", "Ge", "Ge", "Ge", "Ge", "Ni", "Ge", "Ni", "Ge", "Ge", "Ge", "Ge", "Ni", "Ni", "Ni", "Ni", "Ni", "Ni", "Ni", "Ni", "Ni", "Ni", "B", "B", "B", "B", "Ni", "B", "B", "Ni", "Ni", "Ni", "Ni", "Ni", "Ni", "Ni", "B", "B", "B", "B", "B", "B", "Ni", "Ni", "Ni", "Ni", "Ni", "Ni", "B", "B", "B", "B", "B", "B", "Ni", "Ni", "Ni", "Ni", "Ni", "Ni", "Ni", "Ni", "Ni", "Ni", "Ni", "Ni", "B", "B", "B", "B", "B", "B", "Ni", "Ni", "Ni", "Ni", "Ni", "Ni", "B", "B", "B", "B", "B", "B", "Ni", "Ni", "Ni", "Ni", "Ni", "Ni", "B", "B", "B", "B", "B", "B", "Ni", "Ni", "Ni", "Ni", "Ni", "Ni", "Ni", "Ni", "Ni", "Ni", "Ni", "Ni", "B", "B", "B", "B", "B", "B", "Ni", "Ni", "Ni", "Ni", "Ni", "Ni", "B", "B", "B", "B", "B", "B", "Ni", "Ni", "Ni", "Ni", "Ni", "Ni", "B", "B", "B", "B", "B", "B", "Ni", "Ni", "Ni", "Ni", "Ni", "Ni", "Ni", "Ni", "Ni", "Ni", "Ni", "Ni", "B", "B", "B", "B", "B", "B", "Ni", "Ni", "Ni", "Ni", "Ni", "Ni", "B", "B", "B", "B", "B", "B", "Ni", "Ni", "Ni", "Ni", "Ni", "Ni"], "cartesian_positions_angstrom": [[0.365, 10.672, -16.231], [0.359, 6.916, -16.187], [4.385, 5.963, -16.198], [-3.641, 4.003, -16.139], [-3.643, 7.845, -16.132], [0.36, 3.066, -16.143], [0.883, 4.968, -15.95], [0.916, 1.193, -15.911], [4.895, 4.036, -15.884], [-3.121, 5.895, -15.853], [0.863, 8.772, -15.753], [6.499, 5.907, -15.8], [4.908, 7.807, -15.63], [2.513, 3.08, -15.686], [-1.499, 7.81, -15.679], [2.521, 6.846, -15.662], [-1.462, 4.012, -15.62], [-5.486, 4.978, -15.656], [-0.969, 2.069, -15.331], [3.093, 4.922, -15.332], [-0.933, 5.928, -15.315], [-1.013, 9.706, -15.306], [2.966, 8.756, -15.234], [-4.971, 6.896, -15.24], [0.24, 10.884, -14.205], [-0.113, 4.9, -14.107], [4.296, 5.943, -14.056], [-3.635, 4.002, -13.997], [-3.622, 7.947, -14.013], [0.25, 2.918, -13.998], [0.324, 6.94, -13.981], [-4.063, 5.997, -13.962], [3.595, 7.802, -13.893], [-0.179, 8.898, -13.844], [2.017, 4.893, -13.699], [-2.0, 5.854, -13.64], [-1.966, 9.879, -13.53], [-5.93, 6.699, -13.502], [1.9, 8.985, -13.463], [6.597, 6.649, -13.41], [-1.63, 7.822, -12.492], [-1.707, 3.737, -12.487], [2.175, 6.878, -12.414], [4.862, 7.735, -12.332], [4.035, 4.284, -12.288], [0.228, 4.734, -12.156], [-4.72, 4.971, -12.161], [1.862, 2.939, -12.13], [0.783, 10.575, -12.047], [5.867, 7.15, -10.217], [-1.862, 7.097, -10.084], [4.086, 5.458, -10.017], [-0.008, 5.486, -10.007], [-4.016, 5.865, -9.988], [2.043, 6.811, -9.922], [-0.032, 0.188, -9.961], [1.986, 1.64, -9.96], [2.041, 8.516, -8.095], [-2.052, 2.787, -8.083], [-4.007, 4.292, -8.062], [-1.955, 8.497, -8.041], [0.026, 9.953, -8.054], [-0.064, 4.216, -7.963], [4.066, 4.189, -7.955], [1.992, 2.923, -7.919], [2.007, 7.095, -6.02], [-2.007, 7.095, -6.02], [6.02, 7.095, -6.02], [-6.02, 7.095, -6.02], [-4.013, 5.676, -6.02], [0.0, 0.0, -6.02], [0.0, 5.676, -6.02], [4.013, 5.676, -6.02], [-4.013, 4.257, -4.013], [0.0, 9.932, -4.013], [0.0, 4.257, -4.013], [4.013, 4.257, -4.013], [-2.007, 8.514, -4.013], [2.007, 2.838, -4.013], [2.007, 8.514, -4.013], [-2.007, 2.838, -4.013], [-2.007, 7.095, -2.007], [-6.02, 7.095, -2.007], [2.007, 7.095, -2.007], [6.02, 7.095, -2.007], [-8.027, 5.676, -2.007], [4.013, 5.676, -2.007], [-4.013, 5.676, -2.007], [0.0, 5.676, -2.007], [0.0, 9.932, 0.0], [4.013, 4.257, 0.0], [-4.013, 4.257, 0.0], [0.0, 4.257, 0.0], [2.007, 2.838, 0.0], [-2.007, 2.838, 0.0], [-2.007, 8.514, 0.0], [2.007, 8.514, 0.0], [-6.02, 7.095, 2.007], [6.02, 7.095, 2.007], [-2.007, 7.095, 2.007], [2.007, 7.095, 2.007], [4.013, 5.676, 2.007], [0.0, 5.676, 2.007], [-8.027, 5.676, 2.007], [-4.013, 5.676, 2.007], [4.013, 4.257, 4.013], [0.0, 4.257, 4.013], [0.0, 9.932, 4.013], [-4.013, 4.257, 4.013], [-2.007, 2.838, 4.013], [2.007, 8.514, 4.013], [2.007, 2.838, 4.013], [-2.007, 8.514, 4.013], [6.02, 7.095, 6.02], [2.007, 7.095, 6.02], [-6.02, 7.095, 6.02], [-2.007, 7.095, 6.02], [0.0, 5.676, 6.02], [-4.013, 5.676, 6.02], [4.013, 5.676, 6.02], [0.0, 0.0, 6.02], [4.023, 4.132, 7.902], [-0.03, 4.245, 7.956], [1.961, 2.87, 7.963], [-2.025, 2.88, 7.98], [-1.956, 8.504, 8.055], [0.054, 9.952, 8.077], [-4.048, 4.296, 8.118], [2.005, 8.452, 8.132], [4.086, 5.588, 9.784], [6.088, 6.976, 9.829], [-0.068, 5.426, 10.064], [-4.141, 5.901, 10.061], [-1.877, 7.091, 10.104], [1.986, 6.816, 10.096], [1.948, 1.763, 10.109], [-7.806, 5.637, 10.179], [-2.782, 2.659, 11.825], [4.647, 4.859, 12.074], [-1.093, 4.453, 12.197], [-3.053, 6.289, 12.174], [-5.139, 5.063, 12.291], [0.639, 10.117, 12.27], [-1.391, 8.003, 12.415], [2.204, 3.025, 12.433], [6.893, 6.08, 12.483], [2.247, 7.077, 12.544], [-3.573, 8.74, 13.542], [4.456, 6.938, 13.639], [2.818, 5.055, 13.648], [-1.185, 2.325, 13.718], [2.844, 8.935, 13.738], [-5.191, 6.89, 13.767], [-1.32, 9.841, 13.804], [-1.13, 6.054, 13.808], [0.517, 4.099, 13.936], [0.478, 7.955, 13.882], [-3.042, 6.902, 14.119], [1.028, 2.193, 14.138], [0.941, 6.007, 14.136], [0.978, 9.817, 14.232], [-3.562, 5.021, 14.292], [-3.061, 3.103, 14.258], [4.821, 4.933, 14.305], [0.408, 0.36, 14.308], [2.34, 7.006, 15.279], [6.206, 6.057, 15.318], [-1.744, 7.951, 15.308], [2.419, 3.209, 15.314], [-1.605, 4.13, 15.358], [-5.695, 5.067, 15.419], [1.712, 5.069, 15.599], [-6.244, 6.98, 15.647], [-2.264, 6.017, 15.642], [1.68, 8.843, 15.683], [-2.252, 2.265, 15.703], [5.695, 4.138, 15.737], [-0.057, 2.273, 15.931], [-0.056, 6.087, 15.957], [-4.072, 6.998, 15.956], [-0.109, 9.846, 15.973], [-4.107, 3.227, 15.974], [3.854, 5.17, 15.981], [2.51, 7.932, 17.099], [-1.482, 5.112, 17.109], [-5.499, 6.054, 17.14], [-1.485, 1.324, 17.102], [-1.507, 8.881, 17.103], [2.483, 4.151, 17.091], [4.416, 7.039, 17.519], [0.378, 4.192, 17.508], [-3.632, 5.137, 17.54], [0.394, 0.401, 17.512], [0.389, 7.982, 17.522], [4.389, 3.26, 17.49], [1.973, 6.051, 17.594], [-2.033, 3.224, 17.643], [1.972, 9.829, 17.69], [5.986, 5.114, 17.639], [-2.042, 6.999, 17.603], [1.973, 2.271, 17.607], [3.857, 5.164, 18.028], [-0.142, 2.312, 17.996], [-4.162, 3.254, 18.03], [-0.16, 9.879, 18.024], [-0.14, 6.106, 18.016], [-4.152, 7.058, 18.013], [2.501, 7.945, 19.193], [-1.52, 5.146, 19.185], [-5.523, 6.093, 19.199], [-1.504, 1.345, 19.187], [-1.52, 8.904, 19.186], [2.494, 4.185, 19.173], [4.719, 8.034, 19.413], [0.69, 5.196, 19.398], [-3.324, 6.141, 19.415], [0.692, 1.411, 19.404], [0.703, 8.978, 19.408], [4.705, 4.245, 19.397], [4.141, 6.121, 19.818], [0.104, 3.284, 19.805], [-3.906, 4.229, 19.823], [0.116, 10.852, 19.816], [0.109, 7.071, 19.818], [-3.903, 8.02, 19.808], [1.483, 8.144, 20.927], [-2.533, 5.306, 20.929], [-6.55, 6.25, 20.928], [5.502, 7.199, 20.925], [-2.532, 9.093, 20.924], [1.477, 4.361, 20.908], [1.986, 6.244, 21.362], [-2.033, 3.406, 21.375], [1.981, 10.028, 21.376], [6.001, 5.298, 21.381], [-2.035, 7.19, 21.376], [1.978, 2.459, 21.361], [3.634, 8.095, 21.431], [-0.385, 5.26, 21.414], [-4.39, 6.207, 21.423], [-0.378, 1.477, 21.421], [-0.382, 9.041, 21.421], [3.63, 4.31, 21.411], [4.139, 6.193, 21.866], [0.118, 3.364, 21.856], [-3.891, 4.305, 21.874], [0.117, 10.924, 21.872], [0.12, 7.141, 21.869], [-3.89, 8.09, 21.863], [1.487, 8.214, 22.982], [-2.521, 5.375, 22.986], [-6.54, 6.319, 22.979], [5.507, 7.265, 22.979], [-2.53, 9.163, 22.981], [1.489, 4.434, 22.96], [0.896, 6.308, 23.379], [-3.112, 3.462, 23.388], [0.903, 10.086, 23.394], [4.92, 5.361, 23.391], [-3.112, 7.251, 23.381], [0.906, 2.521, 23.365], [3.112, 6.374, 23.593], [-0.899, 3.515, 23.599], [-4.921, 4.466, 23.604], [7.127, 5.416, 23.615], [-0.902, 7.328, 23.606], [3.106, 2.582, 23.589], [1.737, 9.179, 24.792], [-2.268, 6.35, 24.777], [1.74, 1.613, 24.773], [-2.271, 2.558, 24.78], [5.768, 4.448, 24.783], [1.738, 5.402, 24.755], [3.632, 8.284, 25.167], [-0.392, 5.449, 25.144], [-4.397, 6.388, 25.142], [-0.381, 1.655, 25.175], [-0.378, 9.23, 25.204], [3.639, 4.5, 25.138], [1.2, 7.308, 25.297], [-2.811, 4.468, 25.294], [-6.818, 5.416, 25.285], [5.219, 6.357, 25.285], [-2.817, 8.252, 25.288], [1.195, 3.52, 25.254], [3.08, 6.394, 25.662], [-0.933, 3.553, 25.662], [-4.94, 4.505, 25.67], [7.114, 5.455, 25.692], [-0.935, 7.352, 25.681], [3.073, 2.614, 25.652], [1.7, 9.249, 26.88], [-2.318, 6.403, 26.861], [1.689, 1.674, 26.855], [-2.322, 2.596, 26.859], [5.733, 4.495, 26.853], [1.68, 5.424, 26.818], [-4.098, 3.61, 27.095], [-0.109, 6.429, 27.044], [-4.118, 7.381, 27.04], [-0.094, 2.658, 27.084], [-0.089, 10.215, 27.125], [3.93, 5.502, 27.05], [3.278, 7.379, 27.442], [-0.698, 4.528, 27.431], [-4.735, 5.488, 27.444], [7.343, 6.427, 27.482], [-0.703, 8.296, 27.505], [3.32, 3.572, 27.433]]}}], "notes_on_the_results": {"notes": ["at hole barriers under 0.02 eV the Fermi level is inside r²SCAN's own valence band, whose holes may hold the barrier up", "the search could add or remove atoms at the chemical potentials given, as if from a reservoir, and the interface energy includes what that gained; had the two crystals been their only source, with pure elements left over, the same cells would give 1.23 J/m², or less if those elements reacted in turn"]}, "run_times": ["structure search with the learned potential PET-MAD, 6 runs (241 to 309 atoms): 853 to 1,745 s each on 16 vCPUs (AMD EPYC, Intel Xeon).", "r²SCAN relaxation in our DFT code, 4 runs (241 to 309 atoms): 245 to 528 s each on 60 vCPUs (AMD EPYC, Intel Xeon).", "r²SCAN single point in our DFT code (241 atoms): 875 s on 60 vCPUs (Intel Xeon).", "r²SCAN single point in our DFT code, 3 runs (255 to 309 atoms): 266 to 856 s each on 60 vCPUs (AMD EPYC, Intel Xeon)."]}